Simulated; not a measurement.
{"material": "Ba in Mo at 650 K", "family": "solutes at the grain boundaries of liners, plugs and other chip metals", "design": {"metal": "Mo", "solute": "Ba", "kelvin": 650}, "subject": "A solute's segregation to high-angle grain boundaries of a metal", "method": "The DFT code: r²SCAN with PAW at 420 eV and Gaussian smearing of 0.2 eV, extrapolated to none, with spin where the host is Co, and a starting spin on solutes that may keep one. One solute lies in a crystal of 96 to 128 atoms, or at one of three high-angle boundaries in a periodic bicrystal of 80 to 112. The learned potential PET-OMat (or PET-MAD, for Ti, and for O and F in Co, Mo and W) picks up to four sites at each, and DFT relaxes them. The boundaries' widths, the harmonic vibrations and the thermal expansion come from such a potential. White and Coghlan's isotherm combines the sites. Each energy is corrected, from DFT's stress, for the strain that the cell would release if the grain could swell or the boundary widen. The boundary's stiffness is the potential's.", "check_against_measurements": {"summary": "No usable free energy of one solute was found measured in any of these metals, so the checks are on others. On fourteen pairs in Cu, Ni, Al, Pt and Nb, the change between two solutes was 0.28 eV off, against 0.46 for predicting no change, and on ten in Fe it was 0.55 against 0.35, mostly since P and S were 1.1 and 0.7 eV too strong, with nearly every large change in the right direction. The measured values were about 0.6 of ours, so the error grows with the strength. Four pairs in hcp metals were checked, which is too few for a verdict. Ca and Y in Mg (−0.37 and −0.25 eV) were near the −0.32 and −0.27 that we derived from single boundaries' profiles (Mouhib 2024, whose own value from the peak is about −0.16, and Robson 2016). Co and Cr in Zr were too strong by 1.2 and 0.5 eV, against tracer diffusion's −0.07 and 0 (Corvalán Moya 2007), and the cause is unchecked. In an as-grown Ru film, which needn't be at equilibrium, one impurity that segregates in our calculation wasn't enriched at the boundaries (Wang and co-workers). Nothing checks the deepest site or the added volume, and the clean boundaries' energies, which the reports print, failed a check against hot metals, by threefold in W and Mo.", "properties": {"free energy of segregation to the boundaries": {"bar": "unchecked", "least_change_taken_as_resolved": "0.7 eV"}}, "failed": {"a clean boundary's energy": "an error in a change of 0.60 in the logarithm, against a bar of 0.30 and 0.50 for predicting no change"}}, "limits": "Three ordered boundaries stand for a polycrystal's. The sites fill independently, so solutes neither attract nor repel one another, beyond their own images 5 to 10 Å away. Whether the solute would dissolve or precipitate isn't tested. A site is set aside if the boundary rebuilds around it and stays so without the solute. In the small cell one grain can slide about 1 Å towards a solute. Such sites are kept, and their number is rough. A solute with no preference comes out near −0.05 eV, since the sites that are counted can make several monolayers. The boundaries in Ti, hcp Co and Au include twins or other boundaries of low energy, since some that are more general rebuild in the potential. r²SCAN in the DFT code gives hcp Co a fault of −75 mJ/m², against a measured 27 (Korner 1983), and magnetises Pd, which is held nonmagnetic here. The causes are unchecked. A solute with spin starts from one state in each cell, and no lower one is sought. In test cells of non-magnetic metals, of which only Cu's had a grain boundary, other starts lowered none by more than 0.13 eV, except Co in Au (0.7 eV). At the twist boundaries of Ti and hcp Co, the k-mesh lacks some of the cell's symmetry along its long axis, which the DFT code may warn of. The effect wasn't measured.", "values": [{"property": "volume that one dissolved atom adds", "value": 9.332, "unit": "Å³"}, {"property": "free energy of segregation to the boundaries", "value": -2.363, "unit": "eV"}, {"property": "segregation energy at the deepest site that was calculated", "value": -3.085, "unit": "eV"}], "free_energy_of_segregation_eV_by_kelvin": {"400": -2.324, "500": -2.339, "600": -2.356, "700": -2.37, "800": -2.378, "900": -2.373}, "report": "Mo is bcc here, with a = 3.151 Å and a bulk modulus of 271 GPa.\nIn the grain, Ba (in place of one Mo, 14 neighbours at 2.80–3.24 Å and the next at 4.47) changes the volume by +9.33 Å³, or +60% of one Mo atom's. The learned potential PET-OMat relaxed that cell, and r²SCAN relaxed it further.\nThe energy to move one Ba from the grain to each site, without vibrations, so that a negative one attracts it. The learned potential PET-OMat picked and first relaxed these sites, and r²SCAN in the DFT code relaxed them further wherever its forces asked for that. A site's number names a place in that clean boundary, and is the same for every solute in this metal. Its count can take in other sites that are nearly alike.\n  Σ3(111) tilt, clean 2.05 J/m² at 0 K:\n    -2.29 eV, counted as 11.6 sites/nm² (in place of one Mo, 0.6 Å from site 2, 17 neighbours at 2.73–3.69 Å and the next at 4.49)\n    -2.21 eV, counted as 5.8 sites/nm² (in place of one Mo, 0.0 Å from site 3, 14 neighbours at 2.90–3.39 Å and the next at 4.45)\n  Σ5(310) tilt, clean 1.83 J/m² at 0 K:\n    -2.00 eV, counted as 6.4 sites/nm² (in place of one Mo, 0.2 Å from site 1, 14 neighbours at 2.73–3.44 Å and the next at 4.03)\n    -1.56 eV, counted as 12.7 sites/nm² (in place of one Mo, 0.3 Å from site 2, with like sites only 2.54 Å apart, 13 neighbours at 2.53–3.41 Å and the next at 3.69)\n  Σ5(210) tilt, clean 2.24 J/m² at 0 K:\n    -3.08 eV, counted as 4.5 sites/nm² (in place of one Mo, 0.2 Å from site 3, 12 neighbours at 2.57–3.48 Å and the next at 3.70)\n    -3.03 eV, counted as 4.5 sites/nm² (in place of one Mo, 0.2 Å from site 4, 12 neighbours at 2.56–3.50 Å and the next at 3.70)\n    Sites set aside, since the metal stayed rebuilt in the potential once the solute was gone: 1.\nTo the three boundaries together, at 650 K and a quarter of a monolayer, the free energy of segregation is -2.36 eV. It would be -2.34 without the vibrations and thermal expansion, which are the learned potential's, on the structures that it relaxed.", "cells": [{"cell": "clean grain", "k_mesh": [6, 6, 6], "energy_eV": -635852.1504372944, "stress_GPa": [[0.0661, 0.0, -0.0], [0.0, 0.0661, 0.0], [-0.0, 0.0, 0.0661]], "total_site_moment_bohr_magnetons": 0.0, "start_made_by": "the ideal lattice", "start_angstrom": {"symbols": ["Mo", "Mo", "Mo", "Mo", "Mo", "Mo", "Mo", "Mo", "Mo", "Mo", "Mo", "Mo", "Mo", "Mo", "Mo", "Mo", "Mo", "Mo", "Mo", "Mo", "Mo", "Mo", "Mo", "Mo", "Mo", "Mo", "Mo", "Mo", "Mo", "Mo", "Mo", "Mo", "Mo", "Mo", "Mo", "Mo", "Mo", "Mo", "Mo", "Mo", "Mo", "Mo", "Mo", "Mo", "Mo", "Mo", "Mo", "Mo", "Mo", "Mo", "Mo", "Mo", "Mo", "Mo", "Mo", "Mo", "Mo", "Mo", "Mo", "Mo", "Mo", "Mo", "Mo", "Mo", "Mo", "Mo", "Mo", "Mo", "Mo", "Mo", "Mo", "Mo", "Mo", "Mo", "Mo", "Mo", "Mo", "Mo", "Mo", "Mo", "Mo", "Mo", "Mo", "Mo", "Mo", "Mo", "Mo", "Mo", "Mo", "Mo", "Mo", "Mo", "Mo", "Mo", "Mo", "Mo", "Mo", "Mo", "Mo", "Mo", "Mo", "Mo", "Mo", "Mo", "Mo", "Mo", "Mo", "Mo", "Mo", "Mo", "Mo", "Mo", "Mo", "Mo", "Mo", "Mo", "Mo", "Mo", "Mo", "Mo", "Mo", "Mo", "Mo", "Mo", "Mo", "Mo", "Mo", "Mo"], "cell": [[12.6044, 0.0, 0.0], [0.0, 12.6044, 0.0], [0.0, 0.0, 12.6044]], "positions": [[0.0, 0.0, 0.0], [1.57555, 1.57555, 1.57555], [0.0, 0.0, 3.1511], [1.57555, 1.57555, 4.72665], [0.0, 0.0, 6.3022], [1.57555, 1.57555, 7.87775], [0.0, 0.0, 9.4533], [1.57555, 1.57555, 11.02885], [0.0, 3.1511, 0.0], [1.57555, 4.72665, 1.57555], [0.0, 3.1511, 3.1511], [1.57555, 4.72665, 4.72665], [0.0, 3.1511, 6.3022], [1.57555, 4.72665, 7.87775], [0.0, 3.1511, 9.4533], [1.57555, 4.72665, 11.02885], [0.0, 6.3022, 0.0], [1.57555, 7.87775, 1.57555], [0.0, 6.3022, 3.1511], [1.57555, 7.87775, 4.72665], [0.0, 6.3022, 6.3022], [1.57555, 7.87775, 7.87775], [0.0, 6.3022, 9.4533], [1.57555, 7.87775, 11.02885], [0.0, 9.4533, 0.0], [1.57555, 11.02885, 1.57555], [0.0, 9.4533, 3.1511], [1.57555, 11.02885, 4.72665], [0.0, 9.4533, 6.3022], [1.57555, 11.02885, 7.87775], [0.0, 9.4533, 9.4533], [1.57555, 11.02885, 11.02885], [3.1511, 0.0, 0.0], [4.72665, 1.57555, 1.57555], [3.1511, 0.0, 3.1511], [4.72665, 1.57555, 4.72665], [3.1511, 0.0, 6.3022], [4.72665, 1.57555, 7.87775], [3.1511, 0.0, 9.4533], [4.72665, 1.57555, 11.02885], [3.1511, 3.1511, 0.0], [4.72665, 4.72665, 1.57555], [3.1511, 3.1511, 3.1511], [4.72665, 4.72665, 4.72665], [3.1511, 3.1511, 6.3022], [4.72665, 4.72665, 7.87775], [3.1511, 3.1511, 9.4533], [4.72665, 4.72665, 11.02885], [3.1511, 6.3022, 0.0], [4.72665, 7.87775, 1.57555], [3.1511, 6.3022, 3.1511], [4.72665, 7.87775, 4.72665], [3.1511, 6.3022, 6.3022], [4.72665, 7.87775, 7.87775], [3.1511, 6.3022, 9.4533], [4.72665, 7.87775, 11.02885], [3.1511, 9.4533, 0.0], [4.72665, 11.02885, 1.57555], [3.1511, 9.4533, 3.1511], [4.72665, 11.02885, 4.72665], [3.1511, 9.4533, 6.3022], [4.72665, 11.02885, 7.87775], [3.1511, 9.4533, 9.4533], [4.72665, 11.02885, 11.02885], [6.3022, 0.0, 0.0], [7.87775, 1.57555, 1.57555], [6.3022, 0.0, 3.1511], [7.87775, 1.57555, 4.72665], [6.3022, 0.0, 6.3022], [7.87775, 1.57555, 7.87775], [6.3022, 0.0, 9.4533], [7.87775, 1.57555, 11.02885], [6.3022, 3.1511, 0.0], [7.87775, 4.72665, 1.57555], [6.3022, 3.1511, 3.1511], [7.87775, 4.72665, 4.72665], [6.3022, 3.1511, 6.3022], [7.87775, 4.72665, 7.87775], [6.3022, 3.1511, 9.4533], [7.87775, 4.72665, 11.02885], [6.3022, 6.3022, 0.0], [7.87775, 7.87775, 1.57555], [6.3022, 6.3022, 3.1511], [7.87775, 7.87775, 4.72665], [6.3022, 6.3022, 6.3022], [7.87775, 7.87775, 7.87775], [6.3022, 6.3022, 9.4533], [7.87775, 7.87775, 11.02885], [6.3022, 9.4533, 0.0], [7.87775, 11.02885, 1.57555], [6.3022, 9.4533, 3.1511], [7.87775, 11.02885, 4.72665], [6.3022, 9.4533, 6.3022], [7.87775, 11.02885, 7.87775], [6.3022, 9.4533, 9.4533], [7.87775, 11.02885, 11.02885], [9.4533, 0.0, 0.0], [11.02885, 1.57555, 1.57555], [9.4533, 0.0, 3.1511], [11.02885, 1.57555, 4.72665], [9.4533, 0.0, 6.3022], [11.02885, 1.57555, 7.87775], [9.4533, 0.0, 9.4533], [11.02885, 1.57555, 11.02885], [9.4533, 3.1511, 0.0], [11.02885, 4.72665, 1.57555], [9.4533, 3.1511, 3.1511], [11.02885, 4.72665, 4.72665], [9.4533, 3.1511, 6.3022], [11.02885, 4.72665, 7.87775], [9.4533, 3.1511, 9.4533], [11.02885, 4.72665, 11.02885], [9.4533, 6.3022, 0.0], [11.02885, 7.87775, 1.57555], [9.4533, 6.3022, 3.1511], [11.02885, 7.87775, 4.72665], [9.4533, 6.3022, 6.3022], [11.02885, 7.87775, 7.87775], [9.4533, 6.3022, 9.4533], [11.02885, 7.87775, 11.02885], [9.4533, 9.4533, 0.0], [11.02885, 11.02885, 1.57555], [9.4533, 9.4533, 3.1511], [11.02885, 11.02885, 4.72665], [9.4533, 9.4533, 6.3022], [11.02885, 11.02885, 7.87775], [9.4533, 9.4533, 9.4533], [11.02885, 11.02885, 11.02885]]}, "relaxed_by_dft_angstrom": {"symbols": ["Mo", "Mo", "Mo", "Mo", "Mo", "Mo", "Mo", "Mo", "Mo", "Mo", "Mo", "Mo", "Mo", "Mo", "Mo", "Mo", "Mo", "Mo", "Mo", "Mo", "Mo", "Mo", "Mo", "Mo", "Mo", "Mo", "Mo", "Mo", "Mo", "Mo", "Mo", "Mo", "Mo", "Mo", "Mo", "Mo", "Mo", "Mo", "Mo", "Mo", "Mo", "Mo", "Mo", "Mo", "Mo", "Mo", "Mo", "Mo", "Mo", "Mo", "Mo", "Mo", "Mo", "Mo", "Mo", "Mo", "Mo", "Mo", "Mo", "Mo", "Mo", "Mo", "Mo", "Mo", "Mo", "Mo", "Mo", "Mo", "Mo", "Mo", "Mo", "Mo", "Mo", "Mo", "Mo", "Mo", "Mo", "Mo", "Mo", "Mo", "Mo", "Mo", "Mo", "Mo", "Mo", "Mo", "Mo", "Mo", "Mo", "Mo", "Mo", "Mo", "Mo", "Mo", "Mo", "Mo", "Mo", "Mo", "Mo", "Mo", "Mo", "Mo", "Mo", "Mo", "Mo", "Mo", "Mo", "Mo", "Mo", "Mo", "Mo", "Mo", "Mo", "Mo", "Mo", "Mo", "Mo", "Mo", "Mo", "Mo", "Mo", "Mo", "Mo", "Mo", "Mo", "Mo", "Mo", "Mo"], "cell": [[12.6044, 0.0, 0.0], [0.0, 12.6044, 0.0], [0.0, 0.0, 12.6044]], "positions": [[0.0, 0.0, 0.0], [1.57555, 1.57555, 1.57555], [0.0, 0.0, 3.1511], [1.57555, 1.57555, 4.72665], [0.0, 0.0, 6.3022], [1.57555, 1.57555, 7.87775], [0.0, 0.0, 9.4533], [1.57555, 1.57555, 11.02885], [0.0, 3.1511, 0.0], [1.57555, 4.72665, 1.57555], [0.0, 3.1511, 3.1511], [1.57555, 4.72665, 4.72665], [0.0, 3.1511, 6.3022], [1.57555, 4.72665, 7.87775], [0.0, 3.1511, 9.4533], [1.57555, 4.72665, 11.02885], [0.0, 6.3022, 0.0], [1.57555, 7.87775, 1.57555], [0.0, 6.3022, 3.1511], [1.57555, 7.87775, 4.72665], [0.0, 6.3022, 6.3022], [1.57555, 7.87775, 7.87775], [0.0, 6.3022, 9.4533], [1.57555, 7.87775, 11.02885], [0.0, 9.4533, 0.0], [1.57555, 11.02885, 1.57555], [0.0, 9.4533, 3.1511], [1.57555, 11.02885, 4.72665], [0.0, 9.4533, 6.3022], [1.57555, 11.02885, 7.87775], [0.0, 9.4533, 9.4533], [1.57555, 11.02885, 11.02885], [3.1511, 0.0, 0.0], [4.72665, 1.57555, 1.57555], [3.1511, 0.0, 3.1511], [4.72665, 1.57555, 4.72665], [3.1511, 0.0, 6.3022], [4.72665, 1.57555, 7.87775], [3.1511, 0.0, 9.4533], [4.72665, 1.57555, 11.02885], [3.1511, 3.1511, 0.0], [4.72665, 4.72665, 1.57555], [3.1511, 3.1511, 3.1511], [4.72665, 4.72665, 4.72665], [3.1511, 3.1511, 6.3022], [4.72665, 4.72665, 7.87775], [3.1511, 3.1511, 9.4533], [4.72665, 4.72665, 11.02885], [3.1511, 6.3022, 0.0], [4.72665, 7.87775, 1.57555], [3.1511, 6.3022, 3.1511], [4.72665, 7.87775, 4.72665], [3.1511, 6.3022, 6.3022], [4.72665, 7.87775, 7.87775], [3.1511, 6.3022, 9.4533], [4.72665, 7.87775, 11.02885], [3.1511, 9.4533, 0.0], [4.72665, 11.02885, 1.57555], [3.1511, 9.4533, 3.1511], [4.72665, 11.02885, 4.72665], [3.1511, 9.4533, 6.3022], [4.72665, 11.02885, 7.87775], [3.1511, 9.4533, 9.4533], [4.72665, 11.02885, 11.02885], [6.3022, 0.0, 0.0], [7.87775, 1.57555, 1.57555], [6.3022, 0.0, 3.1511], [7.87775, 1.57555, 4.72665], [6.3022, 0.0, 6.3022], [7.87775, 1.57555, 7.87775], [6.3022, 0.0, 9.4533], [7.87775, 1.57555, 11.02885], [6.3022, 3.1511, 0.0], [7.87775, 4.72665, 1.57555], [6.3022, 3.1511, 3.1511], [7.87775, 4.72665, 4.72665], [6.3022, 3.1511, 6.3022], [7.87775, 4.72665, 7.87775], [6.3022, 3.1511, 9.4533], [7.87775, 4.72665, 11.02885], [6.3022, 6.3022, 0.0], [7.87775, 7.87775, 1.57555], [6.3022, 6.3022, 3.1511], [7.87775, 7.87775, 4.72665], [6.3022, 6.3022, 6.3022], [7.87775, 7.87775, 7.87775], [6.3022, 6.3022, 9.4533], [7.87775, 7.87775, 11.02885], [6.3022, 9.4533, 0.0], [7.87775, 11.02885, 1.57555], [6.3022, 9.4533, 3.1511], [7.87775, 11.02885, 4.72665], [6.3022, 9.4533, 6.3022], [7.87775, 11.02885, 7.87775], [6.3022, 9.4533, 9.4533], [7.87775, 11.02885, 11.02885], [9.4533, 0.0, 0.0], [11.02885, 1.57555, 1.57555], [9.4533, 0.0, 3.1511], [11.02885, 1.57555, 4.72665], [9.4533, 0.0, 6.3022], [11.02885, 1.57555, 7.87775], [9.4533, 0.0, 9.4533], [11.02885, 1.57555, 11.02885], [9.4533, 3.1511, 0.0], [11.02885, 4.72665, 1.57555], [9.4533, 3.1511, 3.1511], [11.02885, 4.72665, 4.72665], [9.4533, 3.1511, 6.3022], [11.02885, 4.72665, 7.87775], [9.4533, 3.1511, 9.4533], [11.02885, 4.72665, 11.02885], [9.4533, 6.3022, 0.0], [11.02885, 7.87775, 1.57555], [9.4533, 6.3022, 3.1511], [11.02885, 7.87775, 4.72665], [9.4533, 6.3022, 6.3022], [11.02885, 7.87775, 7.87775], [9.4533, 6.3022, 9.4533], [11.02885, 7.87775, 11.02885], [9.4533, 9.4533, 0.0], [11.02885, 11.02885, 1.57555], [9.4533, 9.4533, 3.1511], [11.02885, 11.02885, 4.72665], [9.4533, 9.4533, 6.3022], [11.02885, 11.02885, 7.87775], [9.4533, 9.4533, 9.4533], [11.02885, 11.02885, 11.02885]]}}, {"cell": "grain with one Ba", "site": "in place of one Mo, 14 neighbours at 2.80–3.24 Å and the next at 4.47", "energy_from_the_grain_eV": 0.0, "k_mesh": [6, 6, 6], "energy_eV": -636843.1338697979, "stress_GPa": [[-1.1959, -0.0, -0.0], [-0.0, -1.1959, -0.0], [-0.0, -0.0, -1.1959]], "total_site_moment_bohr_magnetons": 0.0, "start_made_by": "relaxation in the learned potential PET-OMat", "start_angstrom": {"symbols": ["Ba", "Mo", "Mo", "Mo", "Mo", "Mo", "Mo", "Mo", "Mo", "Mo", "Mo", "Mo", "Mo", "Mo", "Mo", "Mo", "Mo", "Mo", "Mo", "Mo", "Mo", "Mo", "Mo", "Mo", "Mo", "Mo", "Mo", "Mo", "Mo", "Mo", "Mo", "Mo", "Mo", "Mo", "Mo", "Mo", "Mo", "Mo", "Mo", "Mo", "Mo", "Mo", "Mo", "Mo", "Mo", "Mo", "Mo", "Mo", "Mo", "Mo", "Mo", "Mo", "Mo", "Mo", "Mo", "Mo", "Mo", "Mo", "Mo", "Mo", "Mo", "Mo", "Mo", "Mo", "Mo", "Mo", "Mo", "Mo", "Mo", "Mo", "Mo", "Mo", "Mo", "Mo", "Mo", "Mo", "Mo", "Mo", "Mo", "Mo", "Mo", "Mo", "Mo", "Mo", "Mo", "Mo", "Mo", "Mo", "Mo", "Mo", "Mo", "Mo", "Mo", "Mo", "Mo", "Mo", "Mo", "Mo", "Mo", "Mo", "Mo", "Mo", "Mo", "Mo", "Mo", "Mo", "Mo", "Mo", "Mo", "Mo", "Mo", "Mo", "Mo", "Mo", "Mo", "Mo", "Mo", "Mo", "Mo", "Mo", "Mo", "Mo", "Mo", "Mo", "Mo", "Mo", "Mo", "Mo"], "cell": [[12.6044, 0.0, 0.0], [0.0, 12.6044, 0.0], [0.0, 0.0, 12.6044]], "positions": [[0.000457, 0.001355, 0.004553], [1.634163, 1.635061, 1.638259], [0.000457, 0.001355, 3.248587], [1.581532, 1.58243, 4.749511], [0.000457, 0.001355, 6.306753], [1.581532, 1.58243, 7.863995], [0.000457, 0.001355, 9.364919], [1.634163, 1.635061, 10.975247], [0.000457, 3.245389, 0.004553], [1.581532, 4.746313, 1.585627], [0.000457, 3.164583, 3.16778], [1.577884, 4.730292, 4.733489], [0.000457, 3.155703, 6.306753], [1.577884, 4.730292, 7.880017], [0.000457, 3.164583, 9.445726], [1.581532, 4.746313, 11.027878], [0.000457, 6.303555, 0.004553], [1.581532, 7.860797, 1.585627], [0.000457, 6.303555, 3.1589], [1.577884, 7.876819, 4.733489], [0.000457, 6.303555, 6.306753], [1.577884, 7.876819, 7.880017], [0.000457, 6.303555, 9.454605], [1.581532, 7.860797, 11.027878], [0.000457, 9.361721, 0.004553], [1.634163, 10.972049, 1.638259], [0.000457, 9.442528, 3.16778], [1.581532, 11.024681, 4.749511], [0.000457, 9.451408, 6.306753], [1.581532, 11.024681, 7.863995], [0.000457, 9.442528, 9.445726], [1.634163, 10.972049, 10.975247], [3.244491, 0.001355, 0.004553], [4.745415, 1.58243, 1.585627], [3.163684, 0.001355, 3.16778], [4.729393, 1.578782, 4.733489], [3.154805, 0.001355, 6.306753], [4.729393, 1.578782, 7.880017], [3.163684, 0.001355, 9.445726], [4.745415, 1.58243, 11.027878], [3.163684, 3.164583, 0.004553], [4.729393, 4.730292, 1.58198], [3.152741, 3.153639, 3.156836], [4.730504, 4.731403, 4.7346], [3.155411, 3.156309, 6.306753], [4.730504, 4.731403, 7.878906], [3.152741, 3.153639, 9.456669], [4.729393, 4.730292, 11.031526], [3.154805, 6.303555, 0.004553], [4.729393, 7.876819, 1.58198], [3.155411, 6.303555, 3.159506], [4.730504, 7.875708, 4.7346], [3.152659, 6.303555, 6.306753], [4.730504, 7.875708, 7.878906], [3.155411, 6.303555, 9.453999], [4.729393, 7.876819, 11.031526], [3.163684, 9.442528, 0.004553], [4.745415, 11.024681, 1.585627], [3.152741, 9.453472, 3.156836], [4.729393, 11.028329, 4.733489], [3.155411, 9.450802, 6.306753], [4.729393, 11.028329, 7.880017], [3.152741, 9.453472, 9.456669], [4.745415, 11.024681, 11.027878], [6.302657, 0.001355, 0.004553], [7.859899, 1.58243, 1.585627], [6.302657, 0.001355, 3.1589], [7.875921, 1.578782, 4.733489], [6.302657, 0.001355, 6.306753], [7.875921, 1.578782, 7.880017], [6.302657, 0.001355, 9.454605], [7.859899, 1.58243, 11.027878], [6.302657, 3.155703, 0.004553], [7.875921, 4.730292, 1.58198], [6.302657, 3.156309, 3.159506], [7.87481, 4.731403, 4.7346], [6.302657, 3.153558, 6.306753], [7.87481, 4.731403, 7.878906], [6.302657, 3.156309, 9.453999], [7.875921, 4.730292, 11.031526], [6.302657, 6.303555, 0.004553], [7.875921, 7.876819, 1.58198], [6.302657, 6.303555, 3.156755], [7.87481, 7.875708, 4.7346], [6.302657, 6.303555, 6.306753], [7.87481, 7.875708, 7.878906], [6.302657, 6.303555, 9.456751], [7.875921, 7.876819, 11.031526], [6.302657, 9.451408, 0.004553], [7.859899, 11.024681, 1.585627], [6.302657, 9.450802, 3.159506], [7.875921, 11.028329, 4.733489], [6.302657, 9.453553, 6.306753], [7.875921, 11.028329, 7.880017], [6.302657, 9.450802, 9.453999], [7.859899, 11.024681, 11.027878], [9.360823, 0.001355, 0.004553], [10.971151, 1.635061, 1.638259], [9.44163, 0.001355, 3.16778], [11.023782, 1.58243, 4.749511], [9.45051, 0.001355, 6.306753], [11.023782, 1.58243, 7.863995], [9.44163, 0.001355, 9.445726], [10.971151, 1.635061, 10.975247], [9.44163, 3.164583, 0.004553], [11.023782, 4.746313, 1.585627], [9.452574, 3.153639, 3.156836], [11.02743, 4.730292, 4.733489], [9.449903, 3.156309, 6.306753], [11.02743, 4.730292, 7.880017], [9.452574, 3.153639, 9.456669], [11.023782, 4.746313, 11.027878], [9.45051, 6.303555, 0.004553], [11.023782, 7.860797, 1.585627], [9.449903, 6.303555, 3.159506], [11.02743, 7.876819, 4.733489], [9.452655, 6.303555, 6.306753], [11.02743, 7.876819, 7.880017], [9.449903, 6.303555, 9.453999], [11.023782, 7.860797, 11.027878], [9.44163, 9.442528, 0.004553], [10.971151, 10.972049, 1.638259], [9.452574, 9.453472, 3.156836], [11.023782, 11.024681, 4.749511], [9.449903, 9.450802, 6.306753], [11.023782, 11.024681, 7.863995], [9.452574, 9.453472, 9.456669], [10.971151, 10.972049, 10.975247]]}, "relaxed_by_dft_angstrom": {"symbols": ["Ba", "Mo", "Mo", "Mo", "Mo", "Mo", "Mo", "Mo", "Mo", "Mo", "Mo", "Mo", "Mo", "Mo", "Mo", "Mo", "Mo", "Mo", "Mo", "Mo", "Mo", "Mo", "Mo", "Mo", "Mo", "Mo", "Mo", "Mo", "Mo", "Mo", "Mo", "Mo", "Mo", "Mo", "Mo", "Mo", "Mo", "Mo", "Mo", "Mo", "Mo", "Mo", "Mo", "Mo", "Mo", "Mo", "Mo", "Mo", "Mo", "Mo", "Mo", "Mo", "Mo", "Mo", "Mo", "Mo", "Mo", "Mo", "Mo", "Mo", "Mo", "Mo", "Mo", "Mo", "Mo", "Mo", "Mo", "Mo", "Mo", "Mo", "Mo", "Mo", "Mo", "Mo", "Mo", "Mo", "Mo", "Mo", "Mo", "Mo", "Mo", "Mo", "Mo", "Mo", "Mo", "Mo", "Mo", "Mo", "Mo", "Mo", "Mo", "Mo", "Mo", "Mo", "Mo", "Mo", "Mo", "Mo", "Mo", "Mo", "Mo", "Mo", "Mo", "Mo", "Mo", "Mo", "Mo", "Mo", "Mo", "Mo", "Mo", "Mo", "Mo", "Mo", "Mo", "Mo", "Mo", "Mo", "Mo", "Mo", "Mo", "Mo", "Mo", "Mo", "Mo", "Mo", "Mo", "Mo"], "cell": [[12.6044, 0.0, 0.0], [0.0, 12.6044, 0.0], [0.0, 0.0, 12.6044]], "positions": [[0.000457, 0.001355, 0.004553], [1.615415, 1.616313, 1.61951], [0.000457, 0.001355, 3.243749], [1.581489, 1.582387, 4.746027], [0.000457, 0.001355, 6.306753], [1.581489, 1.582387, 7.867479], [0.000457, 0.001355, 9.369757], [1.615415, 1.616313, 10.993995], [0.000457, 3.240551, 0.004553], [1.581489, 4.742829, 1.585585], [0.000457, 3.162354, 3.165551], [1.575521, 4.729922, 4.73312], [0.000457, 3.157222, 6.306753], [1.575521, 4.729922, 7.880386], [0.000457, 3.162354, 9.447954], [1.581489, 4.742829, 11.027921], [0.000457, 6.303555, 0.004553], [1.581489, 7.864282, 1.585585], [0.000457, 6.303555, 3.16042], [1.575521, 7.877188, 4.73312], [0.000457, 6.303555, 6.306753], [1.575521, 7.877188, 7.880386], [0.000457, 6.303555, 9.453086], [1.581489, 7.864282, 11.027921], [0.000457, 9.36656, 0.004553], [1.615415, 10.990798, 1.61951], [0.000457, 9.444757, 3.165551], [1.581489, 11.024723, 4.746027], [0.000457, 9.449888, 6.306753], [1.581489, 11.024723, 7.867479], [0.000457, 9.444757, 9.447954], [1.615415, 10.990798, 10.993995], [3.239653, 0.001355, 0.004553], [4.741931, 1.582387, 1.585585], [3.161455, 0.001355, 3.165551], [4.729024, 1.576419, 4.73312], [3.156324, 0.001355, 6.306753], [4.729024, 1.576419, 7.880386], [3.161455, 0.001355, 9.447954], [4.741931, 1.582387, 11.027921], [3.161455, 3.162354, 0.004553], [4.729024, 4.729922, 1.579616], [3.14786, 3.148758, 3.151956], [4.729742, 4.73064, 4.733838], [3.155017, 3.155915, 6.306753], [4.729742, 4.73064, 7.879668], [3.14786, 3.148758, 9.46155], [4.729024, 4.729922, 11.033889], [3.156324, 6.303555, 0.004553], [4.729024, 7.877188, 1.579616], [3.155017, 6.303555, 3.159113], [4.729742, 7.876471, 4.733838], [3.155826, 6.303555, 6.306753], [4.729742, 7.876471, 7.879668], [3.155017, 6.303555, 9.454393], [4.729024, 7.877188, 11.033889], [3.161455, 9.444757, 0.004553], [4.741931, 11.024723, 1.585585], [3.14786, 9.458353, 3.151956], [4.729024, 11.030692, 4.73312], [3.155017, 9.451195, 6.306753], [4.729024, 11.030692, 7.880386], [3.14786, 9.458353, 9.46155], [4.741931, 11.024723, 11.027921], [6.302657, 0.001355, 0.004553], [7.863383, 1.582387, 1.585585], [6.302657, 0.001355, 3.16042], [7.87629, 1.576419, 4.73312], [6.302657, 0.001355, 6.306753], [7.87629, 1.576419, 7.880386], [6.302657, 0.001355, 9.453086], [7.863383, 1.582387, 11.027921], [6.302657, 3.157222, 0.004553], [7.87629, 4.729922, 1.579616], [6.302657, 3.155915, 3.159113], [7.875572, 4.73064, 4.733838], [6.302657, 3.156725, 6.306753], [7.875572, 4.73064, 7.879668], [6.302657, 3.155915, 9.454393], [7.87629, 4.729922, 11.033889], [6.302657, 6.303555, 0.004553], [7.87629, 7.877188, 1.579616], [6.302657, 6.303555, 3.159922], [7.875572, 7.876471, 4.733838], [6.302657, 6.303555, 6.306753], [7.875572, 7.876471, 7.879668], [6.302657, 6.303555, 9.453583], [7.87629, 7.877188, 11.033889], [6.302657, 9.449888, 0.004553], [7.863383, 11.024723, 1.585585], [6.302657, 9.451195, 3.159113], [7.87629, 11.030692, 4.73312], [6.302657, 9.450386, 6.306753], [7.87629, 11.030692, 7.880386], [6.302657, 9.451195, 9.454393], [7.863383, 11.024723, 11.027921], [9.365661, 0.001355, 0.004553], [10.989899, 1.616313, 1.61951], [9.443859, 0.001355, 3.165551], [11.023825, 1.582387, 4.746027], [9.44899, 0.001355, 6.306753], [11.023825, 1.582387, 7.867479], [9.443859, 0.001355, 9.447954], [10.989899, 1.616313, 10.993995], [9.443859, 3.162354, 0.004553], [11.023825, 4.742829, 1.585585], [9.457454, 3.148758, 3.151956], [11.029793, 4.729922, 4.73312], [9.450297, 3.155915, 6.306753], [11.029793, 4.729922, 7.880386], [9.457454, 3.148758, 9.46155], [11.023825, 4.742829, 11.027921], [9.44899, 6.303555, 0.004553], [11.023825, 7.864282, 1.585585], [9.450297, 6.303555, 3.159113], [11.029793, 7.877188, 4.73312], [9.449488, 6.303555, 6.306753], [11.029793, 7.877188, 7.880386], [9.450297, 6.303555, 9.454393], [11.023825, 7.864282, 11.027921], [9.443859, 9.444757, 0.004553], [10.989899, 10.990798, 1.61951], [9.457454, 9.458353, 3.151956], [11.023825, 11.024723, 4.746027], [9.450297, 9.451195, 6.306753], [11.023825, 11.024723, 7.867479], [9.457454, 9.458353, 9.46155], [10.989899, 10.990798, 10.993995]]}}, {"cell": "clean Σ3(111) tilt boundary", "k_mesh": [5, 5, 2], "energy_eV": -476871.49597638065, "stress_GPa": [[2.1327, -0.0106, -0.0031], [-0.0106, 2.119, -0.0477], [-0.0031, -0.0477, 0.9486]], "total_site_moment_bohr_magnetons": 0.0, "start_made_by": "relaxation in the learned potential PET-OMat", "start_angstrom": {"symbols": ["Mo", "Mo", "Mo", "Mo", "Mo", "Mo", "Mo", "Mo", "Mo", "Mo", "Mo", "Mo", "Mo", "Mo", "Mo", "Mo", "Mo", "Mo", "Mo", "Mo", "Mo", "Mo", "Mo", "Mo", "Mo", "Mo", "Mo", "Mo", "Mo", "Mo", "Mo", "Mo", "Mo", "Mo", "Mo", "Mo", "Mo", "Mo", "Mo", "Mo", "Mo", "Mo", "Mo", "Mo", "Mo", "Mo", "Mo", "Mo", "Mo", "Mo", "Mo", "Mo", "Mo", "Mo", "Mo", "Mo", "Mo", "Mo", "Mo", "Mo", "Mo", "Mo", "Mo", "Mo", "Mo", "Mo", "Mo", "Mo", "Mo", "Mo", "Mo", "Mo", "Mo", "Mo", "Mo", "Mo", "Mo", "Mo", "Mo", "Mo", "Mo", "Mo", "Mo", "Mo", "Mo", "Mo", "Mo", "Mo", "Mo", "Mo", "Mo", "Mo", "Mo", "Mo", "Mo", "Mo"], "cell": [[8.912657, 0.0, 0.0], [4.456328, 7.718587, 0.0], [-1.931076, 0.771859, 22.430559]], "positions": [[-0.902626, 1.562331, 17.290466], [1.399694, 2.72393, 18.512611], [3.628939, 4.012371, 19.229863], [-0.82497, 1.433999, 20.139424], [1.400977, 2.724007, 21.103054], [3.631038, 4.007791, 21.969558], [1.105023, 0.664023, 0.485486], [3.335085, 1.947806, 1.35199], [5.561031, 3.237814, 2.315621], [1.107122, 0.659443, 3.225182], [3.336367, 1.947883, 3.942433], [5.638687, 3.109482, 5.164578], [1.254547, 2.976905, 16.066221], [5.712955, 8.122096, 15.34456], [3.481143, 1.694458, 14.435229], [1.254851, 2.977047, 13.47698], [5.709964, 8.125701, 12.613772], [3.482292, 1.692371, 11.679407], [1.25377, 2.979443, 10.775637], [1.254262, 0.405406, 9.841272], [3.48121, 1.694767, 8.978065], [1.254918, 2.977355, 8.019815], [1.25127, 0.409011, 7.110484], [3.481514, 1.694908, 6.388823], [1.325538, 5.421625, 17.290466], [3.627858, 6.583223, 18.512611], [5.857103, 7.871664, 19.229863], [1.403195, 5.293293, 20.139424], [3.629141, 6.5833, 21.103054], [5.859202, 7.867084, 21.969558], [3.333187, 4.523316, 0.485486], [5.563249, 5.8071, 1.35199], [7.789195, 7.097108, 2.315621], [3.335286, 4.518736, 3.225182], [5.564531, 5.807177, 3.942433], [7.866851, 6.968776, 5.164578], [3.482712, 6.836199, 16.066221], [3.484791, 4.262803, 15.34456], [5.709307, 5.553752, 14.435229], [3.483015, 6.83634, 13.47698], [3.4818, 4.266408, 12.613772], [5.710456, 5.551664, 11.679407], [3.481934, 6.838736, 10.775637], [3.482426, 4.264699, 9.841272], [5.709375, 5.55406, 8.978065], [3.483082, 6.836649, 8.019815], [3.479435, 4.268304, 7.110484], [5.709678, 5.554202, 6.388823], [3.553702, 1.562331, 17.290466], [5.856023, 2.72393, 18.512611], [8.085267, 4.012371, 19.229863], [3.631359, 1.433999, 20.139424], [5.857305, 2.724007, 21.103054], [8.087367, 4.007791, 21.969558], [5.561351, 0.664023, 0.485486], [7.791413, 1.947806, 1.35199], [10.017359, 3.237814, 2.315621], [5.56345, 0.659443, 3.225182], [7.792695, 1.947883, 3.942433], [10.095016, 3.109482, 5.164578], [5.710876, 2.976905, 16.066221], [10.169283, 8.122096, 15.34456], [7.937472, 1.694458, 14.435229], [5.711179, 2.977047, 13.47698], [10.166292, 8.125701, 12.613772], [7.93862, 1.692371, 11.679407], [5.710098, 2.979443, 10.775637], [5.71059, 0.405406, 9.841272], [7.937539, 1.694767, 8.978065], [5.711246, 2.977355, 8.019815], [5.707599, 0.409011, 7.110484], [7.937842, 1.694908, 6.388823], [5.781867, 5.421625, 17.290466], [8.084187, 6.583223, 18.512611], [10.313432, 7.871664, 19.229863], [5.859523, 5.293293, 20.139424], [8.085469, 6.5833, 21.103054], [10.315531, 7.867084, 21.969558], [7.789516, 4.523316, 0.485486], [10.019577, 5.8071, 1.35199], [12.245523, 7.097108, 2.315621], [7.791615, 4.518736, 3.225182], [10.020859, 5.807177, 3.942433], [12.32318, 6.968776, 5.164578], [7.93904, 6.836199, 16.066221], [7.941119, 4.262803, 15.34456], [10.165636, 5.553752, 14.435229], [7.939343, 6.83634, 13.47698], [7.938128, 4.266408, 12.613772], [10.166784, 5.551664, 11.679407], [7.938262, 6.838736, 10.775637], [7.938754, 4.264699, 9.841272], [10.165703, 5.55406, 8.978065], [7.93941, 6.836649, 8.019815], [7.935763, 4.268304, 7.110484], [10.166006, 5.554202, 6.388823]]}, "relaxed_by_dft_angstrom": {"symbols": ["Mo", "Mo", "Mo", "Mo", "Mo", "Mo", "Mo", "Mo", "Mo", "Mo", "Mo", "Mo", "Mo", "Mo", "Mo", "Mo", "Mo", "Mo", "Mo", "Mo", "Mo", "Mo", "Mo", "Mo", "Mo", "Mo", "Mo", "Mo", "Mo", "Mo", "Mo", "Mo", "Mo", "Mo", "Mo", "Mo", "Mo", "Mo", "Mo", "Mo", "Mo", "Mo", "Mo", "Mo", "Mo", "Mo", "Mo", "Mo", "Mo", "Mo", "Mo", "Mo", "Mo", "Mo", "Mo", "Mo", "Mo", "Mo", "Mo", "Mo", "Mo", "Mo", "Mo", "Mo", "Mo", "Mo", "Mo", "Mo", "Mo", "Mo", "Mo", "Mo", "Mo", "Mo", "Mo", "Mo", "Mo", "Mo", "Mo", "Mo", "Mo", "Mo", "Mo", "Mo", "Mo", "Mo", "Mo", "Mo", "Mo", "Mo", "Mo", "Mo", "Mo", "Mo", "Mo", "Mo"], "cell": [[8.912657, 0.0, 0.0], [4.456328, 7.718587, 0.0], [-1.931076, 0.771859, 22.430559]], "positions": [[-0.900266, 1.562659, 17.299248], [1.403379, 2.722577, 18.505559], [3.626514, 4.017454, 19.21225], [-0.82319, 1.432791, 20.157596], [1.39836, 2.728034, 21.085466], [3.630454, 4.008203, 21.99138], [1.105607, 0.66361, 0.463664], [3.337702, 1.943779, 1.369579], [5.559251, 3.239023, 2.297448], [1.109548, 0.654359, 3.242795], [3.332682, 1.949237, 3.949485], [5.636327, 3.109155, 5.155797], [1.253321, 2.978602, 16.075356], [5.714002, 8.118224, 15.353528], [3.479322, 1.69687, 14.428457], [1.25583, 2.973703, 13.498294], [5.709014, 8.126909, 12.601157], [3.481327, 1.693572, 11.690782], [1.254734, 2.978241, 10.764262], [1.255211, 0.404198, 9.853887], [3.480231, 1.69811, 8.95675], [1.256739, 2.974943, 8.026587], [1.250223, 0.412883, 7.101516], [3.48274, 1.693211, 6.379689], [1.327898, 5.421952, 17.299248], [3.631543, 6.58187, 18.505559], [5.854678, 7.876748, 19.21225], [1.404974, 5.292084, 20.157596], [3.626524, 6.587328, 21.085466], [5.858618, 7.867497, 21.99138], [3.333771, 4.522904, 0.463664], [5.565866, 5.803073, 1.369579], [7.787415, 7.098316, 2.297448], [3.337712, 4.513653, 3.242795], [5.560846, 5.80853, 3.949485], [7.864491, 6.968448, 5.155797], [3.481485, 6.837896, 16.075356], [3.485838, 4.258931, 15.353528], [5.707486, 5.556164, 14.428457], [3.483994, 6.832996, 13.498294], [3.48085, 4.267615, 12.601157], [5.709491, 5.552866, 11.690782], [3.482898, 6.837535, 10.764262], [3.483375, 4.263492, 9.853887], [5.708395, 5.557404, 8.95675], [3.484903, 6.834237, 8.026587], [3.478387, 4.272176, 7.101516], [5.710904, 5.552505, 6.379689], [3.556062, 1.562659, 17.299248], [5.859707, 2.722577, 18.505559], [8.082842, 4.017454, 19.21225], [3.633139, 1.432791, 20.157596], [5.854688, 2.728034, 21.085466], [8.086783, 4.008203, 21.99138], [5.561936, 0.66361, 0.463664], [7.79403, 1.943779, 1.369579], [10.01558, 3.239023, 2.297448], [5.565876, 0.654359, 3.242795], [7.789011, 1.949237, 3.949485], [10.092656, 3.109155, 5.155797], [5.70965, 2.978602, 16.075356], [10.17033, 8.118224, 15.353528], [7.935651, 1.69687, 14.428457], [5.712159, 2.973703, 13.498294], [10.165342, 8.126909, 12.601157], [7.937656, 1.693572, 11.690782], [5.711063, 2.978241, 10.764262], [5.71154, 0.404198, 9.853887], [7.936559, 1.69811, 8.95675], [5.713068, 2.974943, 8.026587], [5.706552, 0.412883, 7.101516], [7.939069, 1.693211, 6.379689], [5.784226, 5.421952, 17.299248], [8.087871, 6.58187, 18.505559], [10.311006, 7.876748, 19.21225], [5.861303, 5.292084, 20.157596], [8.082852, 6.587328, 21.085466], [10.314947, 7.867497, 21.99138], [7.7901, 4.522904, 0.463664], [10.022194, 5.803073, 1.369579], [12.243744, 7.098316, 2.297448], [7.79404, 4.513653, 3.242795], [10.017175, 5.80853, 3.949485], [12.32082, 6.968448, 5.155797], [7.937814, 6.837896, 16.075356], [7.942166, 4.258931, 15.353528], [10.163815, 5.556164, 14.428457], [7.940323, 6.832996, 13.498294], [7.937178, 4.267615, 12.601157], [10.16582, 5.552866, 11.690782], [7.939227, 6.837535, 10.764262], [7.939704, 4.263492, 9.853887], [10.164723, 5.557404, 8.95675], [7.941232, 6.834237, 8.026587], [7.934716, 4.272176, 7.101516], [10.167233, 5.552505, 6.379689]]}}, {"cell": "Σ3(111) tilt boundary with one Ba", "site": "in place of one Mo, 0.6 Å from site 2, 17 neighbours at 2.73–3.69 Å and the next at 4.49", "energy_from_the_grain_eV": -2.292, "k_mesh": [5, 5, 2], "energy_eV": -477864.7500565496, "stress_GPa": [[0.1518, 0.0147, 0.2252], [0.0147, 0.1954, -0.4283], [0.2252, -0.4283, -1.0716]], "total_site_moment_bohr_magnetons": 0.0, "start_made_by": "relaxation in the learned potential PET-OMat", "start_angstrom": {"symbols": ["Mo", "Mo", "Mo", "Mo", "Mo", "Mo", "Mo", "Mo", "Mo", "Mo", "Mo", "Mo", "Mo", "Mo", "Mo", "Mo", "Mo", "Mo", "Mo", "Mo", "Mo", "Mo", "Mo", "Mo", "Mo", "Mo", "Mo", "Mo", "Mo", "Mo", "Mo", "Mo", "Mo", "Mo", "Mo", "Mo", "Mo", "Mo", "Mo", "Mo", "Mo", "Mo", "Mo", "Mo", "Mo", "Mo", "Mo", "Mo", "Mo", "Mo", "Mo", "Mo", "Mo", "Mo", "Mo", "Mo", "Mo", "Mo", "Mo", "Mo", "Mo", "Mo", "Mo", "Mo", "Mo", "Mo", "Mo", "Mo", "Mo", "Mo", "Mo", "Mo", "Mo", "Mo", "Mo", "Mo", "Mo", "Mo", "Mo", "Mo", "Mo", "Ba", "Mo", "Mo", "Mo", "Mo", "Mo", "Mo", "Mo", "Mo", "Mo", "Mo", "Mo", "Mo", "Mo", "Mo"], "cell": [[8.912657, 0.0, 0.0], [4.456328, 7.718587, 0.0], [-1.931076, 0.771859, 22.430559]], "positions": [[-0.894733, 1.561914, 17.289156], [1.440082, 2.681735, 18.485553], [3.664265, 3.976398, 19.184454], [-0.78679, 1.385318, 20.127785], [1.438992, 2.680209, 21.055665], [3.666728, 3.953762, 21.96303], [1.14136, 0.604315, 0.401529], [3.380953, 1.891758, 1.346388], [5.540755, 3.143103, 2.236803], [1.17918, 0.606086, 3.182428], [3.382586, 1.883981, 3.964322], [5.50716, 3.01835, 5.236928], [1.225022, 3.017069, 16.075637], [5.686939, 8.156392, 15.365187], [3.448653, 1.740054, 14.438497], [1.225403, 3.017791, 13.509431], [5.675435, 8.172894, 12.618129], [3.447358, 1.743335, 11.71246], [1.221232, 3.029013, 10.790479], [1.21071, 0.454876, 9.880933], [3.443308, 1.75275, 8.987497], [1.224415, 3.03108, 8.086817], [1.19304, 0.465774, 7.143721], [3.438153, 1.761666, 6.420906], [1.331779, 5.41794, 17.28902], [3.677128, 6.535745, 18.48579], [5.892202, 7.835944, 19.184232], [1.444447, 5.250381, 20.128134], [3.664628, 6.540166, 21.050951], [5.901197, 7.82412, 21.962601], [3.378172, 4.478571, 0.40435], [5.613834, 5.745986, 1.326422], [7.834181, 7.113157, 2.233617], [3.386778, 4.435458, 3.191788], [5.455515, 5.841016, 3.952995], [7.870263, 7.133876, 5.22813], [3.451145, 6.877364, 16.077673], [3.458837, 4.298766, 15.364926], [5.67712, 5.59946, 14.441032], [3.453, 6.877926, 13.508608], [3.448819, 4.316547, 12.618408], [5.675672, 5.602793, 11.713472], [3.447074, 6.890869, 10.783418], [3.446493, 4.32844, 9.882674], [5.669001, 5.614776, 8.988374], [3.442074, 6.900711, 8.02378], [3.43824, 4.352162, 7.14996], [5.682413, 5.60149, 6.420112], [3.56068, 1.561478, 17.289405], [5.896956, 2.691885, 18.486265], [8.121236, 3.976009, 19.186019], [3.676615, 1.384931, 20.126803], [5.895426, 2.678481, 21.048819], [8.135233, 3.954097, 21.963613], [5.61533, 0.604196, 0.39954], [7.837491, 1.89332, 1.323198], [10.131675, 3.139932, 2.238334], [5.589646, 0.608048, 3.176219], [7.834149, 1.690146, 3.934803], [10.223986, 3.023281, 5.242782], [5.680783, 3.015441, 16.074628], [10.144631, 8.156927, 15.364667], [7.905878, 1.739687, 14.43903], [5.680612, 3.017793, 13.509023], [10.133942, 8.1734, 12.617306], [7.903576, 1.74349, 11.712324], [5.673755, 3.028765, 10.789533], [5.681748, 0.455083, 9.879578], [7.898996, 1.754176, 8.983263], [5.664876, 3.030781, 8.082843], [5.685972, 0.464673, 7.137958], [7.899887, 1.801855, 6.407576], [5.791126, 5.417156, 17.290991], [8.113797, 6.535145, 18.485689], [10.348383, 7.835704, 19.165313], [5.900846, 5.246112, 20.163908], [8.125293, 6.539733, 21.049801], [10.357737, 7.816262, 21.957032], [7.834417, 4.470845, 0.404945], [10.062487, 5.746552, 1.325639], [12.293007, 7.034848, 2.193615], [7.853515, 4.432711, 3.835361], [10.22635, 5.848518, 3.948199], [12.318032, 6.980122, 5.0863], [7.911844, 6.878173, 16.075286], [7.914869, 4.298169, 15.365377], [10.133739, 5.598538, 14.438905], [7.909614, 6.87872, 13.509101], [7.904263, 4.315111, 12.620502], [10.13161, 5.602787, 11.713115], [7.903964, 6.892223, 10.788619], [7.902376, 4.319538, 9.890037], [10.12822, 5.61437, 8.986309], [7.900873, 6.903856, 8.076581], [7.893898, 4.336838, 7.197441], [10.103669, 5.593974, 6.415107]]}, "relaxed_by_dft_angstrom": {"symbols": ["Mo", "Mo", "Mo", "Mo", "Mo", "Mo", "Mo", "Mo", "Mo", "Mo", "Mo", "Mo", "Mo", "Mo", "Mo", "Mo", "Mo", "Mo", "Mo", "Mo", "Mo", "Mo", "Mo", "Mo", "Mo", "Mo", "Mo", "Mo", "Mo", "Mo", "Mo", "Mo", "Mo", "Mo", "Mo", "Mo", "Mo", "Mo", "Mo", "Mo", "Mo", "Mo", "Mo", "Mo", "Mo", "Mo", "Mo", "Mo", "Mo", "Mo", "Mo", "Mo", "Mo", "Mo", "Mo", "Mo", "Mo", "Mo", "Mo", "Mo", "Mo", "Mo", "Mo", "Mo", "Mo", "Mo", "Mo", "Mo", "Mo", "Mo", "Mo", "Mo", "Mo", "Mo", "Mo", "Mo", "Mo", "Mo", "Mo", "Mo", "Mo", "Ba", "Mo", "Mo", "Mo", "Mo", "Mo", "Mo", "Mo", "Mo", "Mo", "Mo", "Mo", "Mo", "Mo", "Mo"], "cell": [[8.912657, 0.0, 0.0], [4.456328, 7.718587, 0.0], [-1.931076, 0.771859, 22.430559]], "positions": [[-0.894207, 1.561485, 17.287748], [1.440488, 2.667367, 18.481019], [3.665703, 3.961884, 19.177235], [-0.785148, 1.371044, 20.118066], [1.443117, 2.666692, 21.055603], [3.669168, 3.938637, 21.949025], [1.143869, 0.590887, 0.408789], [3.381545, 1.881421, 1.328405], [5.54867, 3.128896, 2.23239], [1.177562, 0.599458, 3.165807], [3.390063, 1.867243, 3.94705], [5.518708, 3.034365, 5.237067], [1.224565, 3.028393, 16.075851], [5.68504, 8.165933, 15.374104], [3.444723, 1.751848, 14.440106], [1.224133, 3.026387, 13.514557], [5.671009, 8.183098, 12.624969], [3.444346, 1.753176, 11.710665], [1.218133, 3.039776, 10.797059], [1.200937, 0.463232, 9.883407], [3.440756, 1.761034, 8.994551], [1.223166, 3.042293, 8.090888], [1.200829, 0.474757, 7.156272], [3.438873, 1.769731, 6.418835], [1.330725, 5.422553, 17.282388], [3.681904, 6.52296, 18.483236], [5.896553, 7.82639, 19.180889], [1.447609, 5.239455, 20.115901], [3.663955, 6.529269, 21.043706], [5.905692, 7.810176, 21.949496], [3.381446, 4.466527, 0.410389], [5.620978, 5.73276, 1.311318], [7.839765, 7.097284, 2.230208], [3.386168, 4.423415, 3.172395], [5.47918, 5.810097, 3.94711], [7.869524, 7.107921, 5.232785], [3.444309, 6.887954, 16.081105], [3.458807, 4.308625, 15.371566], [5.674436, 5.610176, 14.45044], [3.451588, 6.886882, 13.510884], [3.445671, 4.328042, 12.624565], [5.674045, 5.612609, 11.718205], [3.44277, 6.901818, 10.79211], [3.442264, 4.345884, 9.88591], [5.667711, 5.621916, 9.004655], [3.43869, 6.912429, 8.002892], [3.438901, 4.350668, 7.162618], [5.6908, 5.609161, 6.431808], [3.5594, 1.563464, 17.283766], [5.902151, 2.683297, 18.485914], [8.12791, 3.962963, 19.182079], [3.680866, 1.371482, 20.114425], [5.898068, 2.663604, 21.045316], [8.140374, 3.939741, 21.94966], [5.619987, 0.590789, 0.40755], [7.839591, 1.896981, 1.313334], [10.131267, 3.128626, 2.23507], [5.593832, 0.600126, 3.161023], [7.844201, 1.711916, 3.936313], [10.22082, 3.033812, 5.238372], [5.675566, 3.019739, 16.077536], [10.144328, 8.167229, 15.364982], [7.903739, 1.751381, 14.446831], [5.677349, 3.02733, 13.513541], [10.130943, 8.184074, 12.624493], [7.90047, 1.75482, 11.716818], [5.668589, 3.039342, 10.796717], [5.683723, 0.463322, 9.881143], [7.897853, 1.761453, 9.001418], [5.660626, 3.043627, 8.089464], [5.677288, 0.474568, 7.153683], [7.896725, 1.821144, 6.4255], [5.791276, 5.416404, 17.295521], [8.11117, 6.519569, 18.482306], [10.352094, 7.822726, 19.156454], [5.903712, 5.231482, 20.150977], [8.130891, 6.52926, 21.044429], [10.360765, 7.802491, 21.954134], [7.836935, 4.458189, 0.407481], [10.055992, 5.731574, 1.312884], [12.296276, 7.025298, 2.202682], [7.84837, 4.437446, 3.821501], [10.211299, 5.811659, 3.94378], [12.317837, 6.980645, 5.042092], [7.913295, 6.892301, 16.076917], [7.912135, 4.307706, 15.372679], [10.130288, 5.608467, 14.444052], [7.906219, 6.888329, 13.514275], [7.899626, 4.325659, 12.626124], [10.127056, 5.612863, 11.71774], [7.90014, 6.904752, 10.79701], [7.899751, 4.329433, 9.894949], [10.126364, 5.620891, 9.003298], [7.896897, 6.916164, 8.086126], [7.89314, 4.342984, 7.222806], [10.090496, 5.602035, 6.429691]]}}, {"cell": "Σ3(111) tilt boundary with one Ba", "site": "in place of one Mo, 0.0 Å from site 3, 14 neighbours at 2.90–3.39 Å and the next at 4.45", "energy_from_the_grain_eV": -2.211, "k_mesh": [5, 5, 2], "energy_eV": -477864.5901582094, "stress_GPa": [[0.1056, 0.0032, 0.1174], [0.0032, 0.0926, -0.2062], [0.1174, -0.2062, -2.1527]], "total_site_moment_bohr_magnetons": 0.0, "start_made_by": "relaxation in the learned potential PET-OMat", "start_angstrom": {"symbols": ["Mo", "Mo", "Mo", "Mo", "Mo", "Mo", "Mo", "Mo", "Mo", "Mo", "Mo", "Mo", "Mo", "Mo", "Mo", "Mo", "Mo", "Mo", "Mo", "Mo", "Mo", "Mo", "Mo", "Mo", "Mo", "Mo", "Mo", "Mo", "Mo", "Mo", "Mo", "Mo", "Mo", "Mo", "Mo", "Mo", "Mo", "Mo", "Mo", "Mo", "Mo", "Mo", "Mo", "Mo", "Mo", "Mo", "Mo", "Mo", "Ba", "Mo", "Mo", "Mo", "Mo", "Mo", "Mo", "Mo", "Mo", "Mo", "Mo", "Mo", "Mo", "Mo", "Mo", "Mo", "Mo", "Mo", "Mo", "Mo", "Mo", "Mo", "Mo", "Mo", "Mo", "Mo", "Mo", "Mo", "Mo", "Mo", "Mo", "Mo", "Mo", "Mo", "Mo", "Mo", "Mo", "Mo", "Mo", "Mo", "Mo", "Mo", "Mo", "Mo", "Mo", "Mo", "Mo", "Mo"], "cell": [[8.912657, 0.0, 0.0], [4.456328, 7.718587, 0.0], [-1.931076, 0.771859, 22.430559]], "positions": [[-0.901136, 1.512244, 17.299142], [1.294985, 2.828978, 18.589069], [3.605211, 4.113115, 19.331846], [-0.847785, 1.46223, 20.234204], [1.359354, 2.789571, 21.141094], [3.608612, 4.067808, 22.059395], [1.084988, 0.710644, 0.51476], [3.317459, 1.992267, 1.413125], [5.540445, 3.280298, 2.335894], [1.09186, 0.698047, 3.284919], [3.31304, 1.997059, 3.97453], [5.635232, 3.11748, 5.166892], [1.179268, 2.991269, 16.041164], [5.69867, 8.062802, 15.251367], [3.497666, 1.66247, 14.279515], [1.258238, 2.94732, 13.458925], [5.722376, 8.084304, 12.545515], [3.500326, 1.658312, 11.67168], [1.272461, 2.943993, 10.73214], [1.27779, 0.372832, 9.827606], [3.497187, 1.666854, 8.932931], [1.273015, 2.943608, 8.010117], [1.264387, 0.384602, 7.084096], [3.499619, 1.663675, 6.382216], [1.376975, 5.457972, 17.302269], [3.605274, 6.643276, 18.527642], [5.799886, 7.905947, 19.326725], [1.402585, 5.360761, 20.235736], [3.603547, 6.639807, 21.139459], [5.828942, 7.914487, 22.05912], [3.31533, 4.573919, 0.515334], [5.545997, 5.851278, 1.415357], [7.773536, 7.148706, 2.335727], [3.320314, 4.559036, 3.284529], [5.543436, 5.854963, 3.97456], [7.86245, 6.974074, 5.16757], [3.508744, 6.79174, 16.067269], [3.505406, 4.257143, 15.256803], [5.708648, 5.527029, 14.362841], [3.505824, 6.793919, 13.453998], [3.50196, 4.239231, 12.546043], [5.727285, 5.51755, 11.651318], [3.501983, 6.802516, 10.725977], [3.501705, 4.22485, 9.828024], [5.72522, 5.525359, 8.936685], [3.501803, 6.802314, 8.010273], [3.493118, 4.244305, 7.083291], [5.726872, 5.524118, 6.380352], [3.558186, 1.570445, 17.300973], [5.924625, 2.83592, 18.57053], [8.05537, 4.074731, 19.227953], [3.613583, 1.480777, 20.318574], [5.850416, 2.789394, 21.138498], [8.065443, 4.058753, 22.043154], [5.541598, 0.712517, 0.493343], [7.77484, 1.992166, 1.411069], [9.996338, 3.286974, 2.336139], [5.548008, 0.69868, 3.296519], [7.774161, 1.996541, 3.974103], [10.091578, 3.116291, 5.167094], [5.82879, 2.987743, 16.020828], [10.230794, 8.059186, 15.243621], [7.959925, 1.628716, 14.359056], [5.750177, 2.946551, 13.455349], [10.19337, 8.084717, 12.544948], [7.957841, 1.654445, 11.650219], [5.731459, 2.943934, 10.730853], [5.725623, 0.372859, 9.827209], [7.954, 1.666091, 8.936751], [5.730873, 2.943956, 8.010441], [5.722028, 0.38411, 7.083742], [7.95477, 1.664121, 6.380219], [5.734772, 5.457029, 17.306117], [8.06091, 6.526774, 18.553154], [10.317197, 7.910352, 19.319749], [5.814534, 5.360725, 20.239712], [8.061309, 6.616756, 21.13557], [10.301654, 7.913821, 22.058118], [7.767216, 4.574044, 0.5161], [10.002385, 5.850617, 1.40965], [12.219385, 7.148934, 2.335353], [7.776012, 4.558599, 3.28411], [10.000001, 5.853262, 3.973688], [12.320487, 6.974999, 5.167372], [7.963343, 6.69593, 16.004006], [7.966301, 4.215171, 15.34562], [10.210092, 5.526698, 14.361323], [7.960939, 6.776348, 13.452502], [7.958158, 4.229806, 12.560712], [10.188176, 5.517521, 11.650653], [7.958304, 6.800999, 10.729382], [7.958236, 4.229345, 9.8265], [10.182478, 5.525007, 8.936583], [7.958346, 6.801146, 8.010656], [7.949467, 4.243816, 7.084036], [10.183632, 5.523791, 6.380014]]}, "relaxed_by_dft_angstrom": {"symbols": ["Mo", "Mo", "Mo", "Mo", "Mo", "Mo", "Mo", "Mo", "Mo", "Mo", "Mo", "Mo", "Mo", "Mo", "Mo", "Mo", "Mo", "Mo", "Mo", "Mo", "Mo", "Mo", "Mo", "Mo", "Mo", "Mo", "Mo", "Mo", "Mo", "Mo", "Mo", "Mo", "Mo", "Mo", "Mo", "Mo", "Mo", "Mo", "Mo", "Mo", "Mo", "Mo", "Mo", "Mo", "Mo", "Mo", "Mo", "Mo", "Ba", "Mo", "Mo", "Mo", "Mo", "Mo", "Mo", "Mo", "Mo", "Mo", "Mo", "Mo", "Mo", "Mo", "Mo", "Mo", "Mo", "Mo", "Mo", "Mo", "Mo", "Mo", "Mo", "Mo", "Mo", "Mo", "Mo", "Mo", "Mo", "Mo", "Mo", "Mo", "Mo", "Mo", "Mo", "Mo", "Mo", "Mo", "Mo", "Mo", "Mo", "Mo", "Mo", "Mo", "Mo", "Mo", "Mo", "Mo"], "cell": [[8.912657, 0.0, 0.0], [4.456328, 7.718587, 0.0], [-1.931076, 0.771859, 22.430559]], "positions": [[-0.901963, 1.50178, 17.297505], [1.2963, 2.83632, 18.602913], [3.605244, 4.111594, 19.358119], [-0.852894, 1.471502, 20.240396], [1.356406, 2.793821, 21.158242], [3.604488, 4.074522, 22.059359], [1.080505, 0.717255, 0.530626], [3.317821, 1.995501, 1.422424], [5.537362, 3.281565, 2.344488], [1.087407, 0.70097, 3.298289], [3.305775, 2.004638, 3.979277], [5.635514, 3.121051, 5.167281], [1.184511, 2.980293, 16.037016], [5.698297, 8.061999, 15.231629], [3.501976, 1.656206, 14.309544], [1.260637, 2.94519, 13.443562], [5.726697, 8.079619, 12.543052], [3.503821, 1.653617, 11.668691], [1.274455, 2.939993, 10.726624], [1.284299, 0.369874, 9.821714], [3.49889, 1.663264, 8.924556], [1.274445, 2.939359, 7.998769], [1.266082, 0.380639, 7.064808], [3.506497, 1.658294, 6.377427], [1.386016, 5.464939, 17.303539], [3.600421, 6.646463, 18.53549], [5.798793, 7.905511, 19.355331], [1.393294, 5.367108, 20.24374], [3.60242, 6.644357, 21.156765], [5.824675, 7.9218, 22.058614], [3.311846, 4.583677, 0.531285], [5.543525, 5.856692, 1.417913], [7.774972, 7.157805, 2.345905], [3.317228, 4.562996, 3.298127], [5.542595, 5.858243, 3.978236], [7.860981, 6.973226, 5.169551], [3.509842, 6.787813, 16.058902], [3.505027, 4.25842, 15.238315], [5.712565, 5.519357, 14.352621], [3.508117, 6.791621, 13.437181], [3.505311, 4.232969, 12.543315], [5.730768, 5.512119, 11.638317], [3.504848, 6.79853, 10.726244], [3.504946, 4.216291, 9.821713], [5.727198, 5.522327, 8.928214], [3.50514, 6.796883, 8.007113], [3.49406, 4.239122, 7.065313], [5.729552, 5.520219, 6.379884], [3.554579, 1.568887, 17.296461], [5.911436, 2.844288, 18.580766], [8.054994, 4.075596, 19.24362], [3.61076, 1.486268, 20.284348], [5.851513, 2.794083, 21.15508], [8.062493, 4.06538, 22.051039], [5.538529, 0.720307, 0.494845], [7.76933, 1.996041, 1.419941], [9.994173, 3.29272, 2.341796], [5.543961, 0.701611, 3.3281], [7.777294, 2.004997, 3.97734], [10.089946, 3.119864, 5.16428], [5.82921, 2.972185, 16.011496], [10.229403, 8.059569, 15.225959], [7.964393, 1.630263, 14.345082], [5.75328, 2.945563, 13.439067], [10.195439, 8.0803, 12.542215], [7.961945, 1.648846, 11.635635], [5.734289, 2.940008, 10.723965], [5.726183, 0.369599, 9.823116], [7.957165, 1.661454, 8.930244], [5.734464, 2.939694, 8.003198], [5.722585, 0.379476, 7.070116], [7.953074, 1.656571, 6.377013], [5.725621, 5.462917, 17.311644], [8.051646, 6.540256, 18.561352], [10.317764, 7.908801, 19.350137], [5.817332, 5.364248, 20.248898], [8.059811, 6.619188, 21.151847], [10.299791, 7.920459, 22.057613], [7.763345, 4.582612, 0.532345], [9.999621, 5.859387, 1.4186], [12.212554, 7.157915, 2.346242], [7.771105, 4.562952, 3.297197], [9.997605, 5.850741, 3.977866], [12.322034, 6.974154, 5.167441], [7.971353, 6.694222, 15.99143], [7.966945, 4.212485, 15.333036], [10.210779, 5.515521, 14.348718], [7.963133, 6.77189, 13.435515], [7.960393, 4.225493, 12.552478], [10.192665, 5.51194, 11.636804], [7.960742, 6.796798, 10.722178], [7.961844, 4.224472, 9.819621], [10.185626, 5.520881, 8.9308], [7.960937, 6.79682, 8.003412], [7.951211, 4.238265, 7.07352], [10.186235, 5.523846, 6.379551]]}}, {"cell": "clean Σ5(310) tilt boundary", "k_mesh": [4, 3, 2], "energy_eV": -536478.7036538422, "stress_GPa": [[3.341, 0.0, -0.0], [0.0, 1.9473, -0.0], [-0.0, -0.0, 0.4191]], "total_site_moment_bohr_magnetons": 0.0, "start_made_by": "relaxation in the learned potential PET-OMat", "start_angstrom": {"symbols": ["Mo", "Mo", "Mo", "Mo", "Mo", "Mo", "Mo", "Mo", "Mo", "Mo", "Mo", "Mo", "Mo", "Mo", "Mo", "Mo", "Mo", "Mo", "Mo", "Mo", "Mo", "Mo", "Mo", "Mo", "Mo", "Mo", "Mo", "Mo", "Mo", "Mo", "Mo", "Mo", "Mo", "Mo", "Mo", "Mo", "Mo", "Mo", "Mo", "Mo", "Mo", "Mo", "Mo", "Mo", "Mo", "Mo", "Mo", "Mo", "Mo", "Mo", "Mo", "Mo", "Mo", "Mo", "Mo", "Mo", "Mo", "Mo", "Mo", "Mo", "Mo", "Mo", "Mo", "Mo", "Mo", "Mo", "Mo", "Mo", "Mo", "Mo", "Mo", "Mo", "Mo", "Mo", "Mo", "Mo", "Mo", "Mo", "Mo", "Mo", "Mo", "Mo", "Mo", "Mo", "Mo", "Mo", "Mo", "Mo", "Mo", "Mo", "Mo", "Mo", "Mo", "Mo", "Mo", "Mo", "Mo", "Mo", "Mo", "Mo", "Mo", "Mo", "Mo", "Mo", "Mo", "Mo", "Mo", "Mo"], "cell": [[9.4533, 0.0, 0.0], [0.0, 9.964653, 0.0], [0.0, 0.0, 18.447028]], "positions": [[1.595761, 3.231498, 14.533209], [3.253524, 1.236072, 15.439747], [3.229547, 4.246029, 16.446156], [1.664673, 2.236497, 17.459469], [0.089123, 0.262707, 18.42249], [3.229547, 3.235501, 0.988775], [1.677974, 1.263132, 1.995184], [1.595761, 4.250032, 2.901722], [3.5426, 2.213315, 4.105708], [1.96705, 0.285889, 13.329222], [2.338338, 3.231498, 12.125236], [0.680576, 1.236072, 11.218698], [3.855652, 4.246029, 10.212289], [2.269427, 2.236497, 9.198976], [0.693877, 0.262707, 8.235955], [3.855652, 3.235501, 7.222642], [2.256126, 1.263132, 6.216233], [2.338338, 4.250032, 5.309695], [3.171311, 8.213825, 14.533209], [4.829074, 6.218399, 15.439747], [4.805097, 9.228356, 16.446156], [3.240223, 7.218823, 17.459469], [1.664673, 5.245033, 18.42249], [4.805097, 8.217828, 0.988775], [3.253524, 6.245458, 1.995184], [3.171311, 9.232358, 2.901722], [5.11815, 7.195641, 4.105708], [3.5426, 5.268216, 13.329222], [3.913888, 8.213825, 12.125236], [2.256126, 6.218399, 11.218698], [5.431202, 9.228356, 10.212289], [3.844977, 7.218823, 9.198976], [2.269427, 5.245033, 8.235955], [5.431202, 8.217828, 7.222642], [3.831676, 6.245458, 6.216233], [3.913888, 9.232358, 5.309695], [4.746861, 3.231498, 14.533209], [6.404624, 1.236072, 15.439747], [6.380647, 4.246029, 16.446156], [4.815773, 2.236497, 17.459469], [3.240223, 0.262707, 18.42249], [6.380647, 3.235501, 0.988775], [4.829074, 1.263132, 1.995184], [4.746861, 4.250032, 2.901722], [6.6937, 2.213315, 4.105708], [5.11815, 0.285889, 13.329222], [5.489438, 3.231498, 12.125236], [3.831676, 1.236072, 11.218698], [7.006752, 4.246029, 10.212289], [5.420527, 2.236497, 9.198976], [3.844977, 0.262707, 8.235955], [7.006752, 3.235501, 7.222642], [5.407226, 1.263132, 6.216233], [5.489438, 4.250032, 5.309695], [6.322411, 8.213825, 14.533209], [7.980174, 6.218399, 15.439747], [7.956197, 9.228356, 16.446156], [6.391323, 7.218823, 17.459469], [4.815773, 5.245033, 18.42249], [7.956197, 8.217828, 0.988775], [6.404624, 6.245458, 1.995184], [6.322411, 9.232358, 2.901722], [8.26925, 7.195641, 4.105708], [6.6937, 5.268216, 13.329222], [7.064988, 8.213825, 12.125236], [5.407226, 6.218399, 11.218698], [8.582302, 9.228356, 10.212289], [6.996077, 7.218823, 9.198976], [5.420527, 5.245033, 8.235955], [8.582302, 8.217828, 7.222642], [6.982776, 6.245458, 6.216233], [7.064988, 9.232358, 5.309695], [7.897961, 3.231498, 14.533209], [0.102424, 1.236072, 15.439747], [0.078447, 4.246029, 16.446156], [7.966873, 2.236497, 17.459469], [6.391323, 0.262707, 18.42249], [0.078447, 3.235501, 0.988775], [7.980174, 1.263132, 1.995184], [7.897961, 4.250032, 2.901722], [0.3915, 2.213315, 4.105708], [8.26925, 0.285889, 13.329222], [8.640538, 3.231498, 12.125236], [6.982776, 1.236072, 11.218698], [0.704552, 4.246029, 10.212289], [8.571627, 2.236497, 9.198976], [6.996077, 0.262707, 8.235955], [0.704552, 3.235501, 7.222642], [8.558326, 1.263132, 6.216233], [8.640538, 4.250032, 5.309695], [0.020211, 8.213825, 14.533209], [1.677974, 6.218399, 15.439747], [1.653997, 9.228356, 16.446156], [0.089123, 7.218823, 17.459469], [7.966873, 5.245033, 18.42249], [1.653997, 8.217828, 0.988775], [0.102424, 6.245458, 1.995184], [0.020211, 9.232358, 2.901722], [1.96705, 7.195641, 4.105708], [0.3915, 5.268216, 13.329222], [0.762788, 8.213825, 12.125236], [8.558326, 6.218399, 11.218698], [2.280102, 9.228356, 10.212289], [0.693877, 7.218823, 9.198976], [8.571627, 5.245033, 8.235955], [2.280102, 8.217828, 7.222642], [0.680576, 6.245458, 6.216233], [0.762788, 9.232358, 5.309695]]}, "relaxed_by_dft_angstrom": {"symbols": ["Mo", "Mo", "Mo", "Mo", "Mo", "Mo", "Mo", "Mo", "Mo", "Mo", "Mo", "Mo", "Mo", "Mo", "Mo", "Mo", "Mo", "Mo", "Mo", "Mo", "Mo", "Mo", "Mo", "Mo", "Mo", "Mo", "Mo", "Mo", "Mo", "Mo", "Mo", "Mo", "Mo", "Mo", "Mo", "Mo", "Mo", "Mo", "Mo", "Mo", "Mo", "Mo", "Mo", "Mo", "Mo", "Mo", "Mo", "Mo", "Mo", "Mo", "Mo", "Mo", "Mo", "Mo", "Mo", "Mo", "Mo", "Mo", "Mo", "Mo", "Mo", "Mo", "Mo", "Mo", "Mo", "Mo", "Mo", "Mo", "Mo", "Mo", "Mo", "Mo", "Mo", "Mo", "Mo", "Mo", "Mo", "Mo", "Mo", "Mo", "Mo", "Mo", "Mo", "Mo", "Mo", "Mo", "Mo", "Mo", "Mo", "Mo", "Mo", "Mo", "Mo", "Mo", "Mo", "Mo", "Mo", "Mo", "Mo", "Mo", "Mo", "Mo", "Mo", "Mo", "Mo", "Mo", "Mo", "Mo"], "cell": [[9.4533, 0.0, 0.0], [0.0, 9.964653, 0.0], [0.0, 0.0, 18.447028]], "positions": [[1.545399, 3.231397, 14.525687], [3.215386, 1.236383, 15.444027], [3.210681, 4.246553, 16.451432], [1.638104, 2.239576, 17.453276], [0.062554, 0.259628, 18.428683], [3.210681, 3.234977, 0.983498], [1.639836, 1.262821, 1.990903], [1.545399, 4.250133, 2.909244], [3.5426, 2.216938, 4.105708], [1.96705, 0.282266, 13.329222], [2.388701, 3.231397, 12.132758], [0.718713, 1.236383, 11.214417], [3.874518, 4.246553, 10.207012], [2.295996, 2.239576, 9.205169], [0.720446, 0.259628, 8.229762], [3.874518, 3.234977, 7.227918], [2.294263, 1.262821, 6.220513], [2.388701, 4.250133, 5.302173], [3.120949, 8.213724, 14.525687], [4.790936, 6.218709, 15.444027], [4.786231, 9.22888, 16.451432], [3.213654, 7.221902, 17.453276], [1.638104, 5.241955, 18.428683], [4.786231, 8.217304, 0.983498], [3.215386, 6.245147, 1.990903], [3.120949, 9.23246, 2.909244], [5.11815, 7.199264, 4.105708], [3.5426, 5.264593, 13.329222], [3.964251, 8.213724, 12.132758], [2.294263, 6.218709, 11.214417], [5.450068, 9.22888, 10.207012], [3.871546, 7.221902, 9.205169], [2.295996, 5.241955, 8.229762], [5.450068, 8.217304, 7.227918], [3.869813, 6.245147, 6.220513], [3.964251, 9.23246, 5.302173], [4.696499, 3.231397, 14.525687], [6.366486, 1.236383, 15.444027], [6.361781, 4.246553, 16.451432], [4.789204, 2.239576, 17.453276], [3.213654, 0.259628, 18.428683], [6.361781, 3.234977, 0.983498], [4.790936, 1.262821, 1.990903], [4.696499, 4.250133, 2.909244], [6.6937, 2.216938, 4.105708], [5.11815, 0.282266, 13.329222], [5.539801, 3.231397, 12.132758], [3.869813, 1.236383, 11.214417], [7.025618, 4.246553, 10.207012], [5.447096, 2.239576, 9.205169], [3.871546, 0.259628, 8.229762], [7.025618, 3.234977, 7.227918], [5.445363, 1.262821, 6.220513], [5.539801, 4.250133, 5.302173], [6.272049, 8.213724, 14.525687], [7.942036, 6.218709, 15.444027], [7.937331, 9.22888, 16.451432], [6.364754, 7.221902, 17.453276], [4.789204, 5.241955, 18.428683], [7.937331, 8.217304, 0.983498], [6.366486, 6.245147, 1.990903], [6.272049, 9.23246, 2.909244], [8.26925, 7.199264, 4.105708], [6.6937, 5.264593, 13.329222], [7.115351, 8.213724, 12.132758], [5.445363, 6.218709, 11.214417], [8.601168, 9.22888, 10.207012], [7.022646, 7.221902, 9.205169], [5.447096, 5.241955, 8.229762], [8.601168, 8.217304, 7.227918], [7.020913, 6.245147, 6.220513], [7.115351, 9.23246, 5.302173], [7.847599, 3.231397, 14.525687], [0.064286, 1.236383, 15.444027], [0.059581, 4.246553, 16.451432], [7.940304, 2.239576, 17.453276], [6.364754, 0.259628, 18.428683], [0.059581, 3.234977, 0.983498], [7.942036, 1.262821, 1.990903], [7.847599, 4.250133, 2.909244], [0.3915, 2.216938, 4.105708], [8.26925, 0.282266, 13.329222], [8.690901, 3.231397, 12.132758], [7.020913, 1.236383, 11.214417], [0.723418, 4.246553, 10.207012], [8.598196, 2.239576, 9.205169], [7.022646, 0.259628, 8.229762], [0.723418, 3.234977, 7.227918], [8.596463, 1.262821, 6.220513], [8.690901, 4.250133, 5.302173], [-0.030151, 8.213724, 14.525687], [1.639836, 6.218709, 15.444027], [1.635131, 9.22888, 16.451432], [0.062554, 7.221902, 17.453276], [7.940304, 5.241955, 18.428683], [1.635131, 8.217304, 0.983498], [0.064286, 6.245147, 1.990903], [-0.030151, 9.23246, 2.909244], [1.96705, 7.199264, 4.105708], [0.3915, 5.264593, 13.329222], [0.813151, 8.213724, 12.132758], [8.596463, 6.218709, 11.214417], [2.298968, 9.22888, 10.207012], [0.720446, 7.221902, 9.205169], [8.598196, 5.241955, 8.229762], [2.298968, 8.217304, 7.227918], [0.718713, 6.245147, 6.220513], [0.813151, 9.23246, 5.302173]]}}, {"cell": "Σ5(310) tilt boundary with one Ba", "site": "in place of one Mo, 0.2 Å from site 1, 14 neighbours at 2.73–3.44 Å and the next at 4.03", "energy_from_the_grain_eV": -1.999, "k_mesh": [4, 3, 2], "energy_eV": -537471.648448841, "stress_GPa": [[2.0098, -0.0, -0.0795], [-0.0, 0.4786, -0.0], [-0.0795, -0.0, -1.8388]], "total_site_moment_bohr_magnetons": 0.0, "start_made_by": "relaxation in the learned potential PET-OMat", "start_angstrom": {"symbols": ["Mo", "Mo", "Mo", "Mo", "Mo", "Mo", "Mo", "Mo", "Mo", "Mo", "Mo", "Mo", "Mo", "Mo", "Mo", "Mo", "Mo", "Mo", "Mo", "Mo", "Mo", "Mo", "Mo", "Mo", "Mo", "Mo", "Mo", "Mo", "Mo", "Mo", "Mo", "Mo", "Mo", "Mo", "Mo", "Mo", "Mo", "Mo", "Mo", "Mo", "Mo", "Mo", "Mo", "Mo", "Ba", "Mo", "Mo", "Mo", "Mo", "Mo", "Mo", "Mo", "Mo", "Mo", "Mo", "Mo", "Mo", "Mo", "Mo", "Mo", "Mo", "Mo", "Mo", "Mo", "Mo", "Mo", "Mo", "Mo", "Mo", "Mo", "Mo", "Mo", "Mo", "Mo", "Mo", "Mo", "Mo", "Mo", "Mo", "Mo", "Mo", "Mo", "Mo", "Mo", "Mo", "Mo", "Mo", "Mo", "Mo", "Mo", "Mo", "Mo", "Mo", "Mo", "Mo", "Mo", "Mo", "Mo", "Mo", "Mo", "Mo", "Mo", "Mo", "Mo", "Mo", "Mo", "Mo", "Mo"], "cell": [[9.4533, 0.0, 0.0], [0.0, 9.964653, 0.0], [0.0, 0.0, 18.447028]], "positions": [[1.546579, 3.24106, 14.524002], [3.216124, 1.242253, 15.440115], [3.208919, 4.259506, 16.440586], [1.6397, 2.250161, 17.437499], [0.06991, 0.262269, 18.403626], [3.204249, 3.251433, 0.963271], [1.6299, 1.273399, 1.97629], [1.545245, 4.266358, 2.905476], [3.434464, 2.22068, 4.083493], [1.968191, 0.293262, 13.334998], [2.389805, 3.24106, 12.145994], [0.720259, 1.242253, 11.229879], [3.87664, 4.258846, 10.230556], [2.296683, 2.250161, 9.232496], [0.722576, 0.267777, 8.241629], [3.863383, 3.256448, 7.266469], [2.306483, 1.273399, 6.246676], [2.391138, 4.266358, 5.317491], [3.121398, 8.221322, 14.530747], [4.791396, 6.227381, 15.436233], [4.784248, 9.234128, 16.441927], [3.211832, 7.230485, 17.449636], [1.639277, 5.253409, 18.419513], [4.7844, 8.19823, 0.964448], [3.212862, 6.242814, 1.992484], [3.128397, 9.232016, 2.919286], [5.100732, 7.172019, 4.104635], [3.541532, 5.278378, 13.333007], [3.960889, 8.220458, 12.141163], [2.29293, 6.227103, 11.229463], [5.45204, 9.233825, 10.23271], [3.868798, 7.231566, 9.223933], [2.297106, 5.253409, 8.250482], [5.446266, 8.198639, 7.263888], [3.872517, 6.254946, 6.241503], [3.983082, 9.245552, 5.31079], [4.689982, 3.240517, 14.520512], [6.369309, 1.244709, 15.424351], [6.360336, 4.25732, 16.432858], [4.787748, 2.254111, 17.411461], [3.213807, 0.267777, 18.428366], [6.350203, 3.258942, 0.91871], [4.728303, 1.234519, 1.873583], [4.646293, 4.284502, 2.902054], [6.694841, 1.962704, 4.111484], [5.11637, 0.285268, 13.332863], [5.54275, 3.242516, 12.155648], [3.866145, 1.244134, 11.237373], [7.029345, 4.25732, 10.237136], [5.448961, 2.258331, 9.275379], [3.866473, 0.262269, 8.266369], [7.039478, 3.258942, 7.304256], [5.4125, 1.256099, 6.437091], [5.474223, 4.317858, 5.373245], [6.271624, 8.217755, 14.523913], [7.947635, 6.228962, 15.433726], [7.937642, 9.233825, 16.437284], [6.365981, 7.221338, 17.437528], [4.785161, 5.24793, 18.408713], [7.943415, 8.198639, 0.959078], [6.363832, 6.227232, 1.971876], [6.282844, 9.10472, 2.862047], [8.28895, 7.172019, 4.118332], [6.694841, 5.279719, 13.334998], [7.118059, 8.217755, 12.146082], [5.442048, 6.228962, 11.236268], [8.605434, 9.234128, 10.228067], [7.023702, 7.221338, 9.232467], [5.447291, 5.24806, 8.270485], [8.605282, 8.19823, 7.258518], [7.025851, 6.227232, 6.25109], [7.106839, 9.10472, 5.36092], [7.846933, 3.242516, 14.514347], [0.070237, 1.244134, 15.432621], [0.059742, 4.258846, 16.439438], [7.940722, 2.258331, 17.394616], [6.357065, 0.253694, 18.383986], [0.072998, 3.256448, 0.956497], [7.977183, 1.256099, 1.785875], [7.915461, 4.317858, 2.849723], [0.501918, 2.22068, 4.139474], [8.273313, 0.285268, 13.337132], [8.699702, 3.240517, 12.149483], [7.020374, 1.244709, 11.245643], [0.727463, 4.259506, 10.229408], [8.601936, 2.254111, 9.258534], [7.032619, 0.253694, 8.286009], [0.732133, 3.251433, 7.259695], [8.661379, 1.234519, 6.349384], [8.743391, 4.284502, 5.320913], [-0.024505, 8.220458, 14.528832], [1.643452, 6.227103, 15.440531], [1.637242, 9.23204, 16.431321], [0.067586, 7.231566, 17.446063], [7.942392, 5.24806, 18.39951], [1.637106, 8.239662, 0.979293], [0.063866, 6.254946, 1.981464], [-0.046699, 9.245552, 2.912177], [1.968191, 7.20776, 4.111484], [0.394851, 5.278378, 13.336988], [0.814985, 8.221322, 12.139248], [8.598287, 6.227381, 11.233762], [2.29914, 9.23204, 10.238673], [0.724551, 7.230485, 9.220359], [8.604522, 5.24793, 8.261282], [2.299276, 8.239662, 7.243673], [0.723521, 6.242814, 6.230482], [0.807987, 9.232016, 5.303681]]}, "relaxed_by_dft_angstrom": {"symbols": ["Mo", "Mo", "Mo", "Mo", "Mo", "Mo", "Mo", "Mo", "Mo", "Mo", "Mo", "Mo", "Mo", "Mo", "Mo", "Mo", "Mo", "Mo", "Mo", "Mo", "Mo", "Mo", "Mo", "Mo", "Mo", "Mo", "Mo", "Mo", "Mo", "Mo", "Mo", "Mo", "Mo", "Mo", "Mo", "Mo", "Mo", "Mo", "Mo", "Mo", "Mo", "Mo", "Mo", "Mo", "Ba", "Mo", "Mo", "Mo", "Mo", "Mo", "Mo", "Mo", "Mo", "Mo", "Mo", "Mo", "Mo", "Mo", "Mo", "Mo", "Mo", "Mo", "Mo", "Mo", "Mo", "Mo", "Mo", "Mo", "Mo", "Mo", "Mo", "Mo", "Mo", "Mo", "Mo", "Mo", "Mo", "Mo", "Mo", "Mo", "Mo", "Mo", "Mo", "Mo", "Mo", "Mo", "Mo", "Mo", "Mo", "Mo", "Mo", "Mo", "Mo", "Mo", "Mo", "Mo", "Mo", "Mo", "Mo", "Mo", "Mo", "Mo", "Mo", "Mo", "Mo", "Mo", "Mo", "Mo"], "cell": [[9.4533, 0.0, 0.0], [0.0, 9.964653, 0.0], [0.0, 0.0, 18.447028]], "positions": [[1.533403, 3.243134, 14.517731], [3.211941, 1.240436, 15.441083], [3.198059, 4.257597, 16.437237], [1.628376, 2.252336, 17.434644], [0.053937, 0.265669, 18.410683], [3.189136, 3.249109, 0.961314], [1.625838, 1.277088, 1.963012], [1.539084, 4.265326, 2.905216], [3.404576, 2.195084, 4.076698], [1.968191, 0.291999, 13.334997], [2.40298, 3.243134, 12.152264], [0.724442, 1.240436, 11.228912], [3.885519, 4.255891, 10.231424], [2.308007, 2.252336, 9.23535], [0.729176, 0.267931, 8.245145], [3.886711, 3.254236, 7.257444], [2.310545, 1.277088, 6.259954], [2.397299, 4.265326, 5.31775], [3.109608, 8.22242, 14.528739], [4.787515, 6.226354, 15.438555], [4.777434, 9.233619, 16.438643], [3.202541, 7.229583, 17.451751], [1.629371, 5.248947, 18.421762], [4.778879, 8.19559, 0.965394], [3.213431, 6.24197, 1.992593], [3.135704, 9.237481, 2.917078], [5.096385, 7.198128, 4.102088], [3.542366, 5.284249, 13.332245], [3.969591, 8.220647, 12.141921], [2.296427, 6.22518, 11.227672], [5.461413, 9.232842, 10.232917], [3.87854, 7.228583, 9.219097], [2.307011, 5.248947, 8.248233], [5.455008, 8.1991, 7.255928], [3.878522, 6.244045, 6.22898], [3.971388, 9.2584, 5.309381], [4.679326, 3.242092, 14.514462], [6.366749, 1.242995, 15.421961], [6.350907, 4.255858, 16.42988], [4.780185, 2.254502, 17.410413], [3.207207, 0.267931, 18.42485], [6.325365, 3.252592, 0.926324], [4.740587, 1.239372, 1.878365], [4.647461, 4.284472, 2.904665], [6.694841, 2.010993, 4.111483], [5.117145, 0.281215, 13.330273], [5.551845, 3.244747, 12.15724], [3.869023, 1.241242, 11.235186], [7.038776, 4.255858, 10.240115], [5.460133, 2.257119, 9.267852], [3.882446, 0.265669, 8.259312], [7.064318, 3.252592, 7.296643], [5.43503, 1.251842, 6.410722], [5.487294, 4.305568, 5.366422], [6.262133, 8.214428, 14.521581], [7.944341, 6.22684, 15.436856], [7.928269, 9.232842, 16.437077], [6.357303, 7.220676, 17.439171], [4.779945, 5.247887, 18.408763], [7.934675, 8.1991, 0.967039], [6.363389, 6.228848, 1.982208], [6.28543, 9.12106, 2.860504], [8.293297, 7.198128, 4.120878], [6.694841, 5.278975, 13.334997], [7.12755, 8.214428, 12.148413], [5.445342, 6.22684, 11.233139], [8.612248, 9.233619, 10.231352], [7.03238, 7.220676, 9.230824], [5.455809, 5.248569, 8.26653], [8.610803, 8.19559, 7.257573], [7.026294, 6.228848, 6.240759], [7.104253, 9.12106, 5.362462], [7.837838, 3.244747, 14.512755], [0.06736, 1.241242, 15.434808], [0.050864, 4.255891, 16.438571], [7.92955, 2.257119, 17.402143], [6.350844, 0.249227, 18.383141], [0.049672, 3.254236, 0.965523], [7.954653, 1.251842, 1.812245], [7.902389, 4.305568, 2.856545], [0.531807, 2.195084, 4.146269], [8.272537, 0.281215, 13.339722], [8.710357, 3.242092, 12.155533], [7.022934, 1.242995, 11.248034], [0.738324, 4.257597, 10.232757], [8.609497, 2.254502, 9.259581], [7.038839, 0.249227, 8.286854], [0.747247, 3.249109, 7.261652], [8.649095, 1.239372, 6.344602], [8.742221, 4.284472, 5.318301], [-0.033209, 8.220647, 14.528073], [1.639956, 6.22518, 15.442322], [1.628495, 9.232023, 16.430309], [0.057843, 7.228583, 17.450897], [7.933873, 5.248569, 18.403465], [1.627766, 8.232008, 0.981059], [0.057861, 6.244045, 1.993987], [-0.035005, 9.2584, 2.913585], [1.968191, 7.214526, 4.111483], [0.394017, 5.284249, 13.33775], [0.826774, 8.22242, 12.141256], [8.602168, 6.226354, 11.23144], [2.307887, 9.232023, 10.239686], [0.733841, 7.229583, 9.218244], [8.609737, 5.247887, 8.261232], [2.308617, 8.232008, 7.241907], [0.722952, 6.24197, 6.230373], [0.800679, 9.237481, 5.305889]]}}, {"cell": "Σ5(310) tilt boundary with one Ba", "site": "in place of one Mo, 0.3 Å from site 2, with like sites only 2.54 Å apart, 13 neighbours at 2.53–3.41 Å and the next at 3.69", "energy_from_the_grain_eV": -1.564, "k_mesh": [4, 3, 2], "energy_eV": -537471.2182780522, "stress_GPa": [[1.9786, -0.1479, 0.3601], [-0.1479, 0.592, 0.5566], [0.3601, 0.5566, -1.7631]], "total_site_moment_bohr_magnetons": 0.0, "start_made_by": "relaxation in the learned potential PET-OMat", "start_angstrom": {"symbols": ["Mo", "Mo", "Mo", "Mo", "Mo", "Mo", "Mo", "Mo", "Mo", "Mo", "Mo", "Mo", "Mo", "Mo", "Mo", "Mo", "Mo", "Mo", "Mo", "Mo", "Mo", "Mo", "Mo", "Mo", "Mo", "Mo", "Mo", "Mo", "Mo", "Mo", "Mo", "Mo", "Mo", "Mo", "Mo", "Mo", "Mo", "Mo", "Mo", "Mo", "Mo", "Mo", "Mo", "Mo", "Mo", "Mo", "Mo", "Mo", "Mo", "Mo", "Mo", "Mo", "Mo", "Mo", "Mo", "Mo", "Mo", "Mo", "Mo", "Mo", "Mo", "Ba", "Mo", "Mo", "Mo", "Mo", "Mo", "Mo", "Mo", "Mo", "Mo", "Mo", "Mo", "Mo", "Mo", "Mo", "Mo", "Mo", "Mo", "Mo", "Mo", "Mo", "Mo", "Mo", "Mo", "Mo", "Mo", "Mo", "Mo", "Mo", "Mo", "Mo", "Mo", "Mo", "Mo", "Mo", "Mo", "Mo", "Mo", "Mo", "Mo", "Mo", "Mo", "Mo", "Mo", "Mo", "Mo", "Mo"], "cell": [[9.4533, 0.0, 0.0], [0.0, 9.964653, 0.0], [0.0, 0.0, 18.447028]], "positions": [[1.558873, 3.255265, 14.521431], [3.225349, 1.269271, 15.417967], [3.221446, 4.289517, 16.440461], [1.652823, 2.282698, 17.424111], [0.083356, 0.307719, 18.390947], [3.223188, 3.28723, 0.95933], [1.665824, 1.321524, 1.954067], [1.559889, 4.278188, 2.913959], [3.563017, 2.173794, 4.115032], [1.967022, 0.288551, 13.323983], [2.384993, 3.217916, 12.138463], [0.708675, 1.216572, 11.218654], [3.863957, 4.219015, 10.222246], [2.280498, 2.207622, 9.211622], [0.706934, 0.230961, 8.240501], [3.849618, 3.19189, 7.249668], [2.268574, 1.216088, 6.205687], [2.377112, 4.203174, 5.31111], [3.132328, 8.236634, 14.532043], [4.799075, 6.248991, 15.433117], [4.796361, 9.271965, 16.416572], [3.231176, 7.259612, 17.449315], [1.65288, 5.299087, 18.411754], [4.764969, 8.244579, 0.899045], [3.241237, 6.275977, 1.995295], [3.025211, 9.262285, 2.94037], [5.106543, 6.968291, 4.208878], [3.53987, 5.27489, 13.332452], [3.958576, 8.20163, 12.148816], [2.279716, 6.199185, 11.221872], [5.438547, 9.208852, 10.235794], [3.852132, 7.189611, 9.245074], [2.28101, 5.202525, 8.250545], [5.410232, 8.164359, 7.314159], [3.849648, 6.199284, 6.272362], [3.884397, 9.152602, 5.368899], [4.706079, 3.262516, 14.513739], [6.377122, 1.268846, 15.419603], [6.374428, 4.285489, 16.432715], [4.801751, 2.293291, 17.396982], [3.220719, 0.301641, 18.394265], [6.385887, 3.301908, 0.946494], [4.750024, 1.392481, 1.839166], [4.714988, 4.272947, 2.912075], [6.730027, 2.384215, 4.152074], [5.116545, 0.289788, 13.322575], [5.535169, 3.217308, 12.137548], [3.854949, 1.220164, 11.221791], [7.019585, 4.217827, 10.225771], [5.43289, 2.208693, 9.219812], [3.852153, 0.230118, 8.25333], [7.011875, 3.189151, 7.262482], [5.411878, 1.239081, 6.236306], [5.496311, 4.22029, 5.345678], [6.282264, 8.236894, 14.52174], [7.949116, 6.249257, 15.430605], [7.948696, 9.271524, 16.417594], [6.38008, 7.261308, 17.428189], [4.805562, 5.271886, 18.415463], [7.994597, 8.2423, 0.905734], [6.384828, 6.263153, 1.950489], [6.259189, 9.450325, 3.134533], [8.367684, 7.102941, 4.184522], [6.695206, 5.270283, 13.328165], [7.114845, 8.198691, 12.145876], [5.429054, 6.19937, 11.234503], [8.595436, 9.20569, 10.230506], [7.011047, 7.182811, 9.251707], [5.436345, 5.199775, 8.264345], [8.598695, 8.163212, 7.300327], [7.013177, 6.173789, 6.268473], [7.061489, 9.112, 5.579021], [7.862014, 3.259857, 14.514864], [0.074548, 1.269073, 15.416186], [0.074409, 4.290113, 16.440263], [7.95924, 2.29061, 17.406079], [6.384081, 0.308384, 18.371943], [0.085672, 3.282716, 0.964777], [8.037188, 1.403514, 1.895602], [7.876388, 4.319595, 2.902299], [0.409247, 2.186899, 4.109284], [8.273003, 0.283596, 13.325181], [8.690239, 3.212512, 12.136083], [7.009194, 1.221364, 11.234801], [0.716249, 4.215644, 10.216846], [8.585513, 2.207791, 9.217787], [7.007624, 0.236456, 8.289384], [0.707301, 3.193813, 7.235149], [8.575862, 1.220713, 6.235263], [8.672765, 4.218663, 5.324248], [-0.014629, 8.232802, 14.53429], [1.649542, 6.243954, 15.410837], [1.646415, 9.263464, 16.438037], [0.07137, 7.265426, 17.454577], [7.953077, 5.274476, 18.408719], [1.663143, 8.253629, 0.963041], [0.08963, 6.280188, 1.97972], [0.11614, 9.266691, 2.849916], [1.986759, 7.161915, 4.133147], [0.393317, 5.268114, 13.331595], [0.813317, 8.199946, 12.148129], [8.585827, 6.19706, 11.229328], [2.287675, 9.205685, 10.22359], [0.715737, 7.184267, 9.239042], [8.590549, 5.200419, 8.252601], [2.270632, 8.181158, 7.251464], [0.708607, 6.195843, 6.237066], [0.751356, 9.184139, 5.311178]]}, "relaxed_by_dft_angstrom": {"symbols": ["Mo", "Mo", "Mo", "Mo", "Mo", "Mo", "Mo", "Mo", "Mo", "Mo", "Mo", "Mo", "Mo", "Mo", "Mo", "Mo", "Mo", "Mo", "Mo", "Mo", "Mo", "Mo", "Mo", "Mo", "Mo", "Mo", "Mo", "Mo", "Mo", "Mo", "Mo", "Mo", "Mo", "Mo", "Mo", "Mo", "Mo", "Mo", "Mo", "Mo", "Mo", "Mo", "Mo", "Mo", "Mo", "Mo", "Mo", "Mo", "Mo", "Mo", "Mo", "Mo", "Mo", "Mo", "Mo", "Mo", "Mo", "Mo", "Mo", "Mo", "Mo", "Ba", "Mo", "Mo", "Mo", "Mo", "Mo", "Mo", "Mo", "Mo", "Mo", "Mo", "Mo", "Mo", "Mo", "Mo", "Mo", "Mo", "Mo", "Mo", "Mo", "Mo", "Mo", "Mo", "Mo", "Mo", "Mo", "Mo", "Mo", "Mo", "Mo", "Mo", "Mo", "Mo", "Mo", "Mo", "Mo", "Mo", "Mo", "Mo", "Mo", "Mo", "Mo", "Mo", "Mo", "Mo", "Mo", "Mo"], "cell": [[9.4533, 0.0, 0.0], [0.0, 9.964653, 0.0], [0.0, 0.0, 18.447028]], "positions": [[1.560804, 3.256465, 14.52166], [3.226561, 1.27246, 15.418772], [3.222347, 4.288512, 16.44528], [1.658246, 2.276871, 17.427157], [0.091997, 0.302185, 18.38353], [3.228229, 3.280174, 0.976053], [1.681815, 1.323118, 1.952225], [1.558183, 4.284187, 2.919313], [3.575213, 2.17347, 4.113087], [1.961226, 0.289585, 13.321355], [2.381711, 3.224317, 12.141711], [0.700018, 1.216654, 11.219289], [3.861749, 4.219549, 10.223536], [2.27623, 2.204591, 9.216698], [0.697595, 0.230712, 8.241778], [3.848626, 3.196931, 7.250103], [2.260578, 1.21733, 6.216433], [2.375786, 4.200592, 5.307969], [3.13379, 8.237907, 14.537159], [4.803947, 6.249167, 15.437601], [4.797229, 9.27298, 16.412722], [3.238709, 7.260664, 17.454815], [1.659408, 5.293347, 18.411232], [4.775017, 8.24972, 0.913098], [3.244042, 6.278557, 1.986097], [3.037136, 9.250815, 2.948028], [5.114739, 7.030961, 4.206255], [3.531573, 5.280521, 13.333838], [3.964759, 8.198119, 12.155524], [2.275277, 6.194994, 11.215973], [5.436109, 9.209909, 10.237903], [3.84774, 7.189772, 9.23972], [2.276052, 5.199572, 8.247927], [5.409177, 8.169096, 7.3041], [3.850564, 6.195929, 6.259824], [3.853007, 9.148754, 5.379152], [4.707314, 3.265461, 14.513935], [6.37986, 1.272695, 15.415629], [6.375406, 4.282739, 16.432655], [4.806491, 2.287928, 17.404391], [3.229506, 0.299756, 18.400718], [6.383308, 3.295021, 0.956136], [4.78611, 1.3812, 1.8694], [4.723085, 4.276393, 2.915035], [6.736504, 2.347767, 4.152007], [5.110596, 0.292951, 13.323392], [5.532422, 3.220913, 12.138319], [3.846946, 1.219125, 11.227622], [7.016354, 4.218284, 10.224836], [5.428117, 2.21034, 9.222877], [3.845924, 0.231198, 8.258933], [7.008821, 3.189793, 7.257795], [5.395101, 1.24412, 6.244985], [5.501811, 4.226354, 5.342011], [6.280796, 8.237337, 14.516069], [7.950516, 6.251436, 15.434846], [7.946751, 9.274502, 16.412491], [6.383453, 7.25888, 17.429173], [4.8112, 5.27035, 18.419011], [7.987654, 8.247257, 0.910094], [6.397582, 6.271059, 1.947758], [6.316218, 9.468267, 3.12611], [8.39704, 7.107149, 4.182992], [6.685805, 5.270521, 13.329958], [7.116421, 8.19727, 12.145741], [5.424724, 6.198449, 11.229134], [8.593421, 9.20169, 10.232649], [7.006034, 7.186861, 9.239088], [5.43333, 5.205543, 8.261093], [8.585487, 8.167713, 7.285591], [7.00974, 6.178552, 6.263455], [7.000489, 9.132788, 5.541648], [7.863071, 3.264516, 14.515396], [0.080157, 1.27101, 15.412295], [0.075116, 4.286931, 16.446793], [7.959916, 2.288196, 17.408028], [6.394354, 0.298269, 18.370606], [0.081767, 3.277407, 0.969238], [8.048059, 1.386761, 1.88843], [7.868541, 4.325409, 2.908899], [0.411104, 2.187058, 4.110968], [8.268036, 0.281285, 13.325177], [8.687347, 3.21268, 12.135191], [7.001721, 1.219817, 11.233209], [0.712327, 4.216881, 10.216614], [8.581059, 2.204821, 9.215423], [7.000127, 0.234958, 8.28166], [0.703722, 3.191436, 7.231437], [8.565333, 1.210453, 6.214947], [8.662213, 4.214749, 5.323053], [-0.016477, 8.232288, 14.535325], [1.653136, 6.246624, 15.407822], [1.64833, 9.26478, 16.437956], [0.076985, 7.260875, 17.453177], [7.955879, 5.271916, 18.410034], [1.666016, 8.253168, 0.957125], [0.096239, 6.28016, 1.97059], [0.143579, 9.259754, 2.848871], [1.997598, 7.148903, 4.144002], [0.382363, 5.264712, 13.331673], [0.814483, 8.1967, 12.152882], [8.579786, 6.19221, 11.2233], [2.28562, 9.202884, 10.231928], [0.707026, 7.186293, 9.234289], [8.586093, 5.199806, 8.249651], [2.264777, 8.180969, 7.260595], [0.706386, 6.192589, 6.236927], [0.736431, 9.185386, 5.314112]]}}, {"cell": "clean Σ5(210) tilt boundary", "k_mesh": [4, 5, 2], "energy_eV": -417259.3642981963, "stress_GPa": [[2.1112, -0.0, -0.0], [-0.0, 2.8849, 0.6803], [-0.0, 0.6803, 0.0646]], "total_site_moment_bohr_magnetons": 0.0, "start_made_by": "relaxation in the learned potential PET-OMat", "start_angstrom": {"symbols": ["Mo", "Mo", "Mo", "Mo", "Mo", "Mo", "Mo", "Mo", "Mo", "Mo", "Mo", "Mo", "Mo", "Mo", "Mo", "Mo", "Mo", "Mo", "Mo", "Mo", "Mo", "Mo", "Mo", "Mo", "Mo", "Mo", "Mo", "Mo", "Mo", "Mo", "Mo", "Mo", "Mo", "Mo", "Mo", "Mo", "Mo", "Mo", "Mo", "Mo", "Mo", "Mo", "Mo", "Mo", "Mo", "Mo", "Mo", "Mo", "Mo", "Mo", "Mo", "Mo", "Mo", "Mo", "Mo", "Mo", "Mo", "Mo", "Mo", "Mo", "Mo", "Mo", "Mo", "Mo", "Mo", "Mo", "Mo", "Mo", "Mo", "Mo", "Mo", "Mo", "Mo", "Mo", "Mo", "Mo", "Mo", "Mo", "Mo", "Mo", "Mo", "Mo", "Mo", "Mo"], "cell": [[9.4533, 0.0, 0.0], [0.0, 7.046074, -0.0], [0.0, -3.053299, 20.233088]], "positions": [[2.997783, 3.640136, 15.778866], [1.420515, 1.489416, 16.31053], [2.972782, -0.55738, 17.06934], [1.408091, 4.330616, 17.81642], [2.986838, 2.212335, 18.487894], [1.411616, 0.116367, 19.184777], [2.984653, -1.9943, 19.892651], [1.409103, 5.977842, 0.371061], [2.987166, 3.867176, 1.078935], [1.411288, 1.771207, 1.775817], [2.983641, -0.347074, 2.447291], [1.397232, 4.540922, 3.194372], [2.996065, 2.494126, 3.953182], [1.422233, 0.343406, 4.484846], [1.345103, -1.209489, 15.034734], [1.476311, 3.193314, 13.77445], [9.368434, 0.974636, 13.608447], [1.586668, -1.137845, 12.573951], [9.403434, 3.758377, 11.776877], [1.529087, 1.619054, 11.233586], [9.423526, -0.430827, 10.546249], [1.545776, 4.414369, 9.717463], [9.406837, 2.364488, 9.030125], [1.525684, 0.225165, 8.486834], [0.011118, 5.121387, 7.689761], [1.490684, 3.008906, 6.655264], [9.354061, 0.790228, 6.489261], [2.920653, 5.193031, 5.228978], [6.148883, 3.640136, 15.778866], [4.571615, 1.489416, 16.31053], [6.123882, -0.55738, 17.06934], [4.559191, 4.330616, 17.81642], [6.137938, 2.212335, 18.487894], [4.562716, 0.116367, 19.184777], [6.135753, -1.9943, 19.892651], [4.560203, 5.977842, 0.371061], [6.138266, 3.867176, 1.078935], [4.562388, 1.771207, 1.775817], [6.134741, -0.347074, 2.447291], [4.548332, 4.540922, 3.194372], [6.147165, 2.494126, 3.953182], [4.573333, 0.343406, 4.484846], [4.496203, -1.209489, 15.034734], [4.627411, 3.193314, 13.77445], [3.066234, 0.974636, 13.608447], [4.737768, -1.137845, 12.573951], [3.101234, 3.758377, 11.776877], [4.680187, 1.619054, 11.233586], [3.121326, -0.430827, 10.546249], [4.696876, 4.414369, 9.717463], [3.104637, 2.364488, 9.030125], [4.676784, 0.225165, 8.486834], [3.162218, 5.121387, 7.689761], [4.641784, 3.008906, 6.655264], [3.051861, 0.790228, 6.489261], [6.071753, 5.193031, 5.228978], [9.299983, 3.640136, 15.778866], [7.722715, 1.489416, 16.31053], [9.274982, -0.55738, 17.06934], [7.710291, 4.330616, 17.81642], [9.289038, 2.212335, 18.487894], [7.713816, 0.116367, 19.184777], [9.286853, -1.9943, 19.892651], [7.711303, 5.977842, 0.371061], [9.289366, 3.867176, 1.078935], [7.713488, 1.771207, 1.775817], [9.285841, -0.347074, 2.447291], [7.699432, 4.540922, 3.194372], [9.298265, 2.494126, 3.953182], [7.724433, 0.343406, 4.484846], [7.647303, -1.209489, 15.034734], [7.778511, 3.193314, 13.77445], [6.217334, 0.974636, 13.608447], [7.888868, -1.137845, 12.573951], [6.252334, 3.758377, 11.776877], [7.831287, 1.619054, 11.233586], [6.272426, -0.430827, 10.546249], [7.847976, 4.414369, 9.717463], [6.255737, 2.364488, 9.030125], [7.827884, 0.225165, 8.486834], [6.313318, 5.121387, 7.689761], [7.792884, 3.008906, 6.655264], [6.202961, 0.790228, 6.489261], [9.222853, 5.193031, 5.228978]]}, "relaxed_by_dft_angstrom": {"symbols": ["Mo", "Mo", "Mo", "Mo", "Mo", "Mo", "Mo", "Mo", "Mo", "Mo", "Mo", "Mo", "Mo", "Mo", "Mo", "Mo", "Mo", "Mo", "Mo", "Mo", "Mo", "Mo", "Mo", "Mo", "Mo", "Mo", "Mo", "Mo", "Mo", "Mo", "Mo", "Mo", "Mo", "Mo", "Mo", "Mo", "Mo", "Mo", "Mo", "Mo", "Mo", "Mo", "Mo", "Mo", "Mo", "Mo", "Mo", "Mo", "Mo", "Mo", "Mo", "Mo", "Mo", "Mo", "Mo", "Mo", "Mo", "Mo", "Mo", "Mo", "Mo", "Mo", "Mo", "Mo", "Mo", "Mo", "Mo", "Mo", "Mo", "Mo", "Mo", "Mo", "Mo", "Mo", "Mo", "Mo", "Mo", "Mo", "Mo", "Mo", "Mo", "Mo", "Mo", "Mo"], "cell": [[9.4533, 0.0, 0.0], [0.0, 7.046074, 0.0], [0.0, -3.053299, 20.233088]], "positions": [[2.954539, 3.603822, 15.80185], [1.395892, 1.450351, 16.31299], [2.915157, -0.58458, 17.067866], [1.364966, 4.325785, 17.814678], [2.950247, 2.198098, 18.488725], [1.375812, 0.106427, 19.184645], [2.944017, -1.994581, 19.902513], [1.368467, 5.978123, 0.361198], [2.951362, 3.877115, 1.079066], [1.374697, 1.785444, 1.774987], [2.940516, -0.342243, 2.449033], [1.339607, 4.568123, 3.195846], [2.971442, 2.533191, 3.950722], [1.378989, 0.37972, 4.461862], [1.226199, -1.214053, 15.004457], [1.498674, 3.257589, 13.785637], [9.393061, 1.011698, 13.588055], [1.709827, -1.13447, 12.574357], [9.481789, 3.753177, 11.771745], [1.596245, 1.622353, 11.228971], [9.508416, -0.436899, 10.548384], [1.630666, 4.420441, 9.715327], [9.473995, 2.361189, 9.034741], [1.604039, 0.230365, 8.491966], [0.134277, 5.118012, 7.689355], [1.515311, 2.971844, 6.675657], [9.376424, 0.725953, 6.478075], [2.801749, 5.197595, 5.259254], [6.105639, 3.603822, 15.80185], [4.546992, 1.450351, 16.31299], [6.066257, -0.58458, 17.067866], [4.516066, 4.325785, 17.814678], [6.101347, 2.198098, 18.488725], [4.526912, 0.106427, 19.184645], [6.095117, -1.994581, 19.902513], [4.519567, 5.978123, 0.361198], [6.102462, 3.877115, 1.079066], [4.525797, 1.785444, 1.774987], [6.091616, -0.342243, 2.449033], [4.490707, 4.568123, 3.195846], [6.122542, 2.533191, 3.950722], [4.530089, 0.37972, 4.461862], [4.377299, -1.214053, 15.004457], [4.649774, 3.257589, 13.785637], [3.090861, 1.011698, 13.588055], [4.860927, -1.13447, 12.574357], [3.179589, 3.753177, 11.771745], [4.747345, 1.622353, 11.228971], [3.206216, -0.436899, 10.548384], [4.781766, 4.420441, 9.715327], [3.171795, 2.361189, 9.034741], [4.755139, 0.230365, 8.491966], [3.285377, 5.118012, 7.689355], [4.666411, 2.971844, 6.675657], [3.074224, 0.725953, 6.478075], [5.952849, 5.197595, 5.259254], [9.256739, 3.603822, 15.80185], [7.698092, 1.450351, 16.31299], [9.217357, -0.58458, 17.067866], [7.667166, 4.325785, 17.814678], [9.252447, 2.198098, 18.488725], [7.678012, 0.106427, 19.184645], [9.246217, -1.994581, 19.902513], [7.670667, 5.978123, 0.361198], [9.253562, 3.877115, 1.079066], [7.676897, 1.785444, 1.774987], [9.242716, -0.342243, 2.449033], [7.641807, 4.568123, 3.195846], [9.273642, 2.533191, 3.950722], [7.681189, 0.37972, 4.461862], [7.528399, -1.214053, 15.004457], [7.800874, 3.257589, 13.785637], [6.241961, 1.011698, 13.588055], [8.012027, -1.13447, 12.574357], [6.330689, 3.753177, 11.771745], [7.898445, 1.622353, 11.228971], [6.357316, -0.436899, 10.548384], [7.932866, 4.420441, 9.715327], [6.322895, 2.361189, 9.034741], [7.906239, 0.230365, 8.491966], [6.436477, 5.118012, 7.689355], [7.817511, 2.971844, 6.675657], [6.225324, 0.725953, 6.478075], [9.103949, 5.197595, 5.259254]]}}, {"cell": "Σ5(210) tilt boundary with one Ba", "site": "in place of one Mo, 0.2 Å from site 3, 12 neighbours at 2.57–3.48 Å and the next at 3.70", "energy_from_the_grain_eV": -3.085, "k_mesh": [4, 5, 2], "energy_eV": -418253.2443042672, "stress_GPa": [[0.07, -0.0438, 0.6766], [-0.0438, 0.2896, 1.1172], [0.6766, 1.1172, -4.1055]], "total_site_moment_bohr_magnetons": 0.0, "start_made_by": "relaxation in the learned potential PET-OMat", "start_angstrom": {"symbols": ["Mo", "Mo", "Mo", "Mo", "Mo", "Mo", "Mo", "Mo", "Mo", "Mo", "Mo", "Mo", "Mo", "Mo", "Mo", "Mo", "Mo", "Mo", "Mo", "Mo", "Mo", "Mo", "Mo", "Mo", "Mo", "Mo", "Mo", "Mo", "Mo", "Mo", "Mo", "Mo", "Mo", "Mo", "Mo", "Mo", "Mo", "Mo", "Mo", "Mo", "Mo", "Mo", "Mo", "Mo", "Mo", "Mo", "Mo", "Mo", "Mo", "Mo", "Mo", "Mo", "Mo", "Mo", "Mo", "Ba", "Mo", "Mo", "Mo", "Mo", "Mo", "Mo", "Mo", "Mo", "Mo", "Mo", "Mo", "Mo", "Mo", "Mo", "Mo", "Mo", "Mo", "Mo", "Mo", "Mo", "Mo", "Mo", "Mo", "Mo", "Mo", "Mo", "Mo", "Mo"], "cell": [[9.4533, 0.0, 0.0], [0.0, 7.046074, 0.0], [0.0, -3.053299, 20.233088]], "positions": [[2.975305, 3.68765, 15.78166], [1.417721, 1.521555, 16.304946], [2.950513, -0.496976, 17.038481], [1.397056, 4.411421, 17.784477], [2.978609, 2.289425, 18.46107], [1.408768, 0.195844, 19.131618], [2.976251, -1.889363, 19.858368], [1.404228, 6.09516, 0.293212], [2.989255, 3.975162, 1.031652], [1.41037, 1.899221, 1.739137], [2.975669, -0.230697, 2.398839], [1.391587, 4.706915, 3.038635], [3.026669, 2.636961, 3.967591], [1.410908, 0.517929, 4.411633], [1.293227, -1.198466, 15.00823], [1.484477, 3.163441, 13.813067], [9.363988, 0.907929, 13.581299], [1.631683, -1.249462, 12.578091], [9.456329, 3.633581, 11.819868], [1.546319, 1.501452, 11.263648], [9.456506, -0.553839, 10.572568], [1.56835, 4.296863, 9.750462], [9.429882, 2.218091, 9.080863], [1.555206, 0.091056, 8.492777], [0.00459, 4.984419, 7.711971], [1.491301, 2.882175, 6.765088], [9.34807, 0.571276, 6.475629], [2.63121, 5.16898, 5.237561], [6.125456, 3.690506, 15.771256], [4.56448, 1.525236, 16.315532], [6.105363, -0.498416, 17.042201], [4.54603, 4.414139, 17.774338], [6.132733, 2.298174, 18.448949], [4.558989, 0.201442, 19.137633], [6.129499, -1.90122, 19.854279], [4.553022, 6.094134, 0.287937], [6.136003, 3.980198, 0.979561], [4.562427, 1.883075, 1.702838], [6.131566, -0.259274, 2.373512], [4.493285, 4.688884, 3.014921], [6.155146, 2.564485, 3.749429], [4.5275, 0.53313, 4.383117], [4.454958, -1.18784, 14.998897], [4.619361, 3.174769, 13.818582], [3.066947, 0.905998, 13.577067], [4.763517, -1.253012, 12.577698], [3.115673, 3.633723, 11.819655], [4.69406, 1.501506, 11.299878], [3.142209, -0.553506, 10.573398], [4.699977, 4.305034, 9.830995], [3.117027, 2.217694, 9.084203], [4.707064, 0.113602, 8.528972], [3.207655, 4.987975, 7.728158], [4.552099, 2.820045, 6.949084], [3.085218, 0.581708, 6.476152], [6.040575, 5.090797, 5.469027], [9.276341, 3.685036, 15.782166], [7.722629, 1.523746, 16.314364], [9.260342, -0.4972, 17.039727], [7.701099, 4.413143, 17.774903], [9.286911, 2.288639, 18.461842], [7.710936, 0.200869, 19.137719], [9.282739, -1.889569, 19.858329], [7.708451, 6.093375, 0.288269], [9.282702, 3.974753, 1.03375], [7.71158, 1.881723, 1.702747], [9.28652, -0.230904, 2.398074], [7.735926, 4.686373, 3.01563], [9.285338, 2.635316, 3.970598], [7.747006, 0.531932, 4.386078], [7.591857, -1.188948, 15.000958], [7.80098, 3.175657, 13.818532], [6.212156, 0.937446, 14.002901], [7.954525, -1.249276, 12.579157], [6.285814, 3.635983, 11.857041], [7.855409, 1.50244, 11.29933], [6.300287, -0.532964, 10.636387], [7.890638, 4.304698, 9.830784], [6.273351, 2.218715, 9.166361], [7.857879, 0.114497, 8.530727], [6.337278, 5.029215, 8.047253], [7.889194, 2.822924, 6.945777], [6.220089, 0.844185, 6.498094], [9.451341, 5.171906, 5.220629]]}, "relaxed_by_dft_angstrom": {"symbols": ["Mo", "Mo", "Mo", "Mo", "Mo", "Mo", "Mo", "Mo", "Mo", "Mo", "Mo", "Mo", "Mo", "Mo", "Mo", "Mo", "Mo", "Mo", "Mo", "Mo", "Mo", "Mo", "Mo", "Mo", "Mo", "Mo", "Mo", "Mo", "Mo", "Mo", "Mo", "Mo", "Mo", "Mo", "Mo", "Mo", "Mo", "Mo", "Mo", "Mo", "Mo", "Mo", "Mo", "Mo", "Mo", "Mo", "Mo", "Mo", "Mo", "Mo", "Mo", "Mo", "Mo", "Mo", "Mo", "Ba", "Mo", "Mo", "Mo", "Mo", "Mo", "Mo", "Mo", "Mo", "Mo", "Mo", "Mo", "Mo", "Mo", "Mo", "Mo", "Mo", "Mo", "Mo", "Mo", "Mo", "Mo", "Mo", "Mo", "Mo", "Mo", "Mo", "Mo", "Mo"], "cell": [[9.4533, 0.0, 0.0], [0.0, 7.046074, 0.0], [0.0, -3.053299, 20.233088]], "positions": [[2.942847, 3.707369, 15.769579], [1.386113, 1.5496, 16.299156], [2.928804, -0.482467, 17.032344], [1.370408, 4.41848, 17.774979], [2.957407, 2.29828, 18.462718], [1.390027, 0.205786, 19.128585], [2.962239, -1.882522, 19.852539], [1.390297, 6.104726, 0.29932], [2.98027, 3.974285, 1.045995], [1.403656, 1.890685, 1.737014], [2.976061, -0.234389, 2.39446], [1.408925, 4.695891, 3.041079], [3.032641, 2.633393, 3.978666], [1.433657, 0.501996, 4.411771], [1.247454, -1.176304, 15.01816], [1.465064, 3.157005, 13.791209], [9.368237, 0.907659, 13.626883], [1.704651, -1.267232, 12.602319], [9.467742, 3.61404, 11.796765], [1.562487, 1.463058, 11.265037], [9.490796, -0.574509, 10.567775], [1.582623, 4.271874, 9.766951], [9.447791, 2.19438, 9.066821], [1.558414, 0.063838, 8.485604], [0.006645, 4.974604, 7.698092], [1.517631, 2.917218, 6.779315], [9.370741, 0.602557, 6.461852], [2.648256, 5.19496, 5.260496], [6.098808, 3.728993, 15.754237], [4.536108, 1.555681, 16.312174], [6.079441, -0.477128, 17.033982], [4.517554, 4.420342, 17.767823], [6.107046, 2.312919, 18.445072], [4.542052, 0.208506, 19.141909], [6.115344, -1.893853, 19.842002], [4.539706, 6.101297, 0.293349], [6.124365, 3.980967, 0.983916], [4.554772, 1.8812, 1.704109], [6.136596, -0.254749, 2.375443], [4.511865, 4.680851, 3.02706], [6.14961, 2.568691, 3.770049], [4.548563, 0.527869, 4.391452], [4.39664, -1.178223, 15.008296], [4.604044, 3.159111, 13.802465], [3.069454, 0.906973, 13.629557], [4.854952, -1.278029, 12.609387], [3.136067, 3.609266, 11.802443], [4.709315, 1.462242, 11.294261], [3.176001, -0.574464, 10.584567], [4.717688, 4.283376, 9.827777], [3.140112, 2.19293, 9.091214], [4.711252, 0.08283, 8.514892], [3.165862, 4.977215, 7.767826], [4.593321, 2.839536, 6.944172], [3.104214, 0.647182, 6.475721], [6.049748, 5.180347, 5.460529], [9.248826, 3.7103, 15.767221], [7.68723, 1.554748, 16.314869], [9.228935, -0.477778, 17.036199], [7.67563, 4.420299, 17.772823], [9.261051, 2.299258, 18.465063], [7.687411, 0.209456, 19.141057], [9.271378, -1.882024, 19.850662], [7.693236, 6.100382, 0.292794], [9.267762, 3.976288, 1.052904], [7.701213, 1.877557, 1.703663], [9.291625, -0.234018, 2.38747], [7.72841, 4.676874, 3.033005], [9.296222, 2.62354, 3.97802], [7.775404, 0.529462, 4.396795], [7.566522, -1.182937, 15.021257], [7.785128, 3.141423, 13.804497], [6.20629, 0.924575, 14.011852], [8.021458, -1.267249, 12.592328], [6.304497, 3.599289, 11.842591], [7.875587, 1.463646, 11.286779], [6.33769, -0.572954, 10.635032], [7.901047, 4.276732, 9.820725], [6.294034, 2.191073, 9.167302], [7.856088, 0.074864, 8.509193], [6.311167, 5.002815, 8.012403], [7.906555, 2.854244, 6.926245], [6.256682, 0.921218, 6.491496], [9.451744, 5.187178, 5.172419]]}}, {"cell": "Σ5(210) tilt boundary with one Ba", "site": "in place of one Mo, 0.2 Å from site 4, 12 neighbours at 2.56–3.50 Å and the next at 3.70", "energy_from_the_grain_eV": -3.029, "k_mesh": [4, 5, 2], "energy_eV": -418253.1562665728, "stress_GPa": [[-0.0361, -0.0339, 0.4271], [-0.0339, 0.3246, -1.2836], [0.4271, -1.2836, -4.3946]], "total_site_moment_bohr_magnetons": 0.0, "start_made_by": "relaxation in the learned potential PET-OMat", "start_angstrom": {"symbols": ["Mo", "Mo", "Mo", "Mo", "Mo", "Mo", "Mo", "Mo", "Mo", "Mo", "Mo", "Mo", "Mo", "Mo", "Mo", "Mo", "Mo", "Mo", "Mo", "Mo", "Mo", "Mo", "Mo", "Mo", "Ba", "Mo", "Mo", "Mo", "Mo", "Mo", "Mo", "Mo", "Mo", "Mo", "Mo", "Mo", "Mo", "Mo", "Mo", "Mo", "Mo", "Mo", "Mo", "Mo", "Mo", "Mo", "Mo", "Mo", "Mo", "Mo", "Mo", "Mo", "Mo", "Mo", "Mo", "Mo", "Mo", "Mo", "Mo", "Mo", "Mo", "Mo", "Mo", "Mo", "Mo", "Mo", "Mo", "Mo", "Mo", "Mo", "Mo", "Mo", "Mo", "Mo", "Mo", "Mo", "Mo", "Mo", "Mo", "Mo", "Mo", "Mo", "Mo", "Mo"], "cell": [[9.4533, 0.0, 0.0], [0.0, 7.046074, 0.0], [0.0, -3.053299, 20.233088]], "positions": [[2.995036, 3.562523, 15.860552], [1.435422, 1.400301, 16.312294], [2.977577, -0.663754, 17.117426], [1.415427, 4.246294, 17.843499], [2.998837, 2.10137, 18.490215], [1.425926, 0.009079, 19.184426], [2.996233, -2.114472, 19.914237], [1.422255, 5.85675, 0.345072], [3.009371, 3.746567, 1.05977], [1.426162, 1.640219, 1.749123], [2.996322, -0.487623, 2.444935], [1.424442, 4.425935, 3.12045], [3.014484, 2.352208, 3.905103], [1.412827, 0.218981, 4.46002], [1.339523, -1.189522, 15.059383], [1.481478, 3.392907, 13.854191], [9.36039, 1.133196, 13.627238], [1.589043, -0.946856, 12.66011], [9.414082, 3.950425, 11.897095], [1.526407, 1.809114, 11.315373], [9.420615, -0.252844, 10.640517], [1.585606, 4.636354, 9.915261], [9.402858, 2.506934, 9.219885], [1.575813, 0.507704, 8.60258], [0.005618, 5.147931, 7.525541], [1.577447, 2.890327, 6.092328], [9.358094, 0.917255, 6.476078], [2.887939, 5.061452, 5.292364], [6.13656, 3.562523, 15.860552], [4.584474, 1.396113, 16.314007], [6.125257, -0.663754, 17.117426], [4.565925, 4.245494, 17.847241], [6.146117, 2.10137, 18.490215], [4.573268, 0.00908, 19.19516], [6.140603, -2.114472, 19.914237], [4.568418, 5.851286, 0.35969], [6.137165, 3.746567, 1.05977], [4.572477, 1.638979, 1.765905], [6.135528, -0.487623, 2.444935], [4.551417, 4.418377, 3.202382], [6.154464, 2.352208, 3.905103], [4.565798, 0.198867, 4.490618], [4.490074, -1.184659, 15.047866], [4.631444, 3.385345, 13.856886], [3.059372, 1.147226, 13.61522], [4.732268, -0.945739, 12.645259], [3.105718, 3.926937, 11.839957], [4.676208, 1.825949, 11.267907], [3.124674, -0.232301, 10.613641], [4.693965, 4.65319, 9.889784], [3.081433, 2.581418, 9.003473], [4.687432, 0.495781, 8.564683], [3.403948, 5.20137, 7.776488], [4.63374, 2.937811, 6.268039], [3.033975, 0.631317, 6.491263], [6.092209, 5.061452, 5.292364], [9.292448, 3.562856, 15.865582], [7.733526, 1.400301, 16.312294], [9.278067, -0.657514, 17.113613], [7.716423, 4.246294, 17.843499], [9.299127, 2.103252, 18.487913], [7.72061, 0.009079, 19.184426], [9.295068, -2.107366, 19.895208], [7.714581, 5.85675, 0.345072], [9.299918, 3.749845, 1.034767], [7.718792, 1.640219, 1.749123], [9.292575, -0.470132, 2.390551], [7.678392, 4.425935, 3.12045], [9.311124, 2.352005, 3.833159], [7.718769, 0.218981, 4.46002], [7.640625, -1.189522, 15.059383], [7.78141, 3.392907, 13.854191], [6.208108, 1.147226, 13.61522], [7.875493, -0.946856, 12.66011], [6.269146, 3.926937, 11.839957], [7.826009, 1.809114, 11.315373], [6.263256, -0.232301, 10.613641], [7.802324, 4.636354, 9.915261], [6.270983, 2.581418, 9.003473], [7.799051, 0.507704, 8.60258], [6.060588, 5.20137, 7.776488], [7.690033, 2.890327, 6.092328], [6.228913, 0.631317, 6.491263], [9.216724, 5.089072, 4.957645]]}, "relaxed_by_dft_angstrom": {"symbols": ["Mo", "Mo", "Mo", "Mo", "Mo", "Mo", "Mo", "Mo", "Mo", "Mo", "Mo", "Mo", "Mo", "Mo", "Mo", "Mo", "Mo", "Mo", "Mo", "Mo", "Mo", "Mo", "Mo", "Mo", "Ba", "Mo", "Mo", "Mo", "Mo", "Mo", "Mo", "Mo", "Mo", "Mo", "Mo", "Mo", "Mo", "Mo", "Mo", "Mo", "Mo", "Mo", "Mo", "Mo", "Mo", "Mo", "Mo", "Mo", "Mo", "Mo", "Mo", "Mo", "Mo", "Mo", "Mo", "Mo", "Mo", "Mo", "Mo", "Mo", "Mo", "Mo", "Mo", "Mo", "Mo", "Mo", "Mo", "Mo", "Mo", "Mo", "Mo", "Mo", "Mo", "Mo", "Mo", "Mo", "Mo", "Mo", "Mo", "Mo", "Mo", "Mo", "Mo", "Mo"], "cell": [[9.4533, 0.0, 0.0], [0.0, 7.046074, 0.0], [0.0, -3.053299, 20.233088]], "positions": [[2.984792, 3.526513, 15.859937], [1.427874, 1.367185, 16.30422], [2.934595, -0.703285, 17.123743], [1.394519, 4.214271, 17.84996], [2.980737, 2.066522, 18.488303], [1.409353, -0.02692, 19.181206], [2.978822, -2.154834, 19.90962], [1.408341, 5.817455, 0.353007], [2.987152, 3.702258, 1.062392], [1.412979, 1.592468, 1.755828], [2.988499, -0.522449, 2.446054], [1.428328, 4.375296, 3.128805], [2.994657, 2.286893, 3.894986], [1.421961, 0.162849, 4.494865], [1.255697, -1.206183, 15.041821], [1.498961, 3.408949, 13.862388], [9.375719, 1.164262, 13.617678], [1.633962, -0.900909, 12.642436], [9.433559, 4.006387, 11.898084], [1.550378, 1.867349, 11.320202], [9.448276, -0.208499, 10.638336], [1.605813, 4.694963, 9.897344], [9.42157, 2.580143, 9.201544], [1.574478, 0.57769, 8.606731], [0.059638, 5.26848, 7.511499], [1.54426, 2.913705, 6.072026], [9.331072, 0.996361, 6.498128], [2.956663, 5.037905, 5.22291], [6.126362, 3.526784, 15.859022], [4.576615, 1.365353, 16.302488], [6.085696, -0.703106, 17.13039], [4.54408, 4.211948, 17.854751], [6.129713, 2.065774, 18.490817], [4.556444, -0.026607, 19.187518], [6.122656, -2.156874, 19.913811], [4.556551, 5.81498, 0.363677], [6.121789, 3.699425, 1.068405], [4.56286, 1.587532, 1.768911], [6.133324, -0.52756, 2.456859], [4.560987, 4.369246, 3.187], [6.145854, 2.285618, 3.918307], [4.57466, 0.143154, 4.514076], [4.408243, -1.179583, 15.041346], [4.641359, 3.432714, 13.871777], [3.075839, 1.177287, 13.584743], [4.780072, -0.895798, 12.644213], [3.122019, 3.979569, 11.829854], [4.69959, 1.870598, 11.285668], [3.158363, -0.196172, 10.613071], [4.708413, 4.697476, 9.887446], [3.083142, 2.6531, 9.006404], [4.690023, 0.556695, 8.583976], [3.46317, 5.271194, 7.706779], [4.614614, 2.989462, 6.202374], [3.029277, 0.712456, 6.516904], [6.124181, 5.037126, 5.293234], [9.28076, 3.527354, 15.869166], [7.725425, 1.373203, 16.304382], [9.236703, -0.697391, 17.116268], [7.695634, 4.215667, 17.852191], [9.281668, 2.066207, 18.486839], [7.704824, -0.025966, 19.183743], [9.276097, -2.150267, 19.891891], [7.701896, 5.816439, 0.355034], [9.280629, 3.706484, 1.038768], [7.706909, 1.590517, 1.75914], [9.28761, -0.516324, 2.401786], [7.692193, 4.372397, 3.133848], [9.294911, 2.288641, 3.831547], [7.73022, 0.149409, 4.500946], [7.543696, -1.192567, 15.056254], [7.798892, 3.415355, 13.861574], [6.226109, 1.184069, 13.600595], [7.927183, -0.897384, 12.660384], [6.294162, 3.979393, 11.825194], [7.855833, 1.866568, 11.320753], [6.292422, -0.189087, 10.627893], [7.844571, 4.69435, 9.901119], [6.285764, 2.640627, 9.010899], [7.794693, 0.57792, 8.606141], [6.117839, 5.268501, 7.811104], [7.675111, 2.92634, 6.085196], [6.213052, 0.668977, 6.52654], [9.277891, 5.04839, 4.970658]]}}], "run_times": ["r²SCAN equation of state in the DFT code (1 atoms): 13 s on 16 vCPUs (Intel Xeon).", "vibrations with the learned potential PET-OMat (128 atoms): 84 s on 16 vCPUs (AMD EPYC).", "search for sites, and vibrations, with the learned potential PET-OMat, 4 runs (84 to 128 atoms): 99 to 240 s each on 16 vCPUs (AMD EPYC, Intel Xeon).", "r²SCAN relaxation, 8 runs (84 to 128 atoms): 46 to 846 s each on 16 vCPUs (AMD EPYC, Intel Xeon).", "search for the boundary's structure with the learned potential PET-OMat, 3 runs (84 to 108 atoms): 34 to 50 s each on 16 vCPUs (AMD EPYC).", "r²SCAN relaxation, 3 runs (96 atoms): 144 to 607 s each on 60 vCPUs (AMD EPYC)."]}